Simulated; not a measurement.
{"material": "Al in Au at 700 K", "family": "solutes at the grain boundaries of liners, plugs and other chip metals", "design": {"metal": "Au", "solute": "Al", "kelvin": 700}, "subject": "A solute's segregation to high-angle grain boundaries of a metal", "method": "The DFT code: r²SCAN with PAW at 420 eV and Gaussian smearing of 0.2 eV, extrapolated to none, with spin where the host is Co, and a starting spin on solutes that may keep one. One solute lies in a crystal of 96 to 128 atoms, or at one of three high-angle boundaries in a periodic bicrystal of 80 to 112. The learned potential PET-OMat (or PET-MAD, for Ti, and for O and F in Co, Mo and W) picks up to four sites at each, and DFT relaxes them. The boundaries' widths, the harmonic vibrations and the thermal expansion come from such a potential. White and Coghlan's isotherm combines the sites. Each energy is corrected, from DFT's stress, for the strain that the cell would release if the grain could swell or the boundary widen. The boundary's stiffness is the potential's.", "check_against_measurements": {"summary": "No usable free energy of one solute was found measured in any of these metals, so the checks are on others. On fourteen pairs in Cu, Ni, Al, Pt and Nb, the change between two solutes was 0.28 eV off, against 0.46 for predicting no change, and on ten in Fe it was 0.55 against 0.35, mostly since P and S were 1.1 and 0.7 eV too strong, with nearly every large change in the right direction. The measured values were about 0.6 of ours, so the error grows with the strength. Four pairs in hcp metals were checked, which is too few for a verdict. Ca and Y in Mg (−0.37 and −0.25 eV) were near the −0.32 and −0.27 that we derived from single boundaries' profiles (Mouhib 2024, whose own value from the peak is about −0.16, and Robson 2016). Co and Cr in Zr were too strong by 1.2 and 0.5 eV, against tracer diffusion's −0.07 and 0 (Corvalán Moya 2007), and the cause is unchecked. In an as-grown Ru film, which needn't be at equilibrium, one impurity that segregates in our calculation wasn't enriched at the boundaries (Wang and co-workers). Nothing checks the deepest site or the added volume, and the clean boundaries' energies, which the reports print, failed a check against hot metals, by threefold in W and Mo.", "properties": {"free energy of segregation to the boundaries": {"bar": "unchecked", "least_change_taken_as_resolved": "0.7 eV"}}, "failed": {"a clean boundary's energy": "an error in a change of 0.60 in the logarithm, against a bar of 0.30 and 0.50 for predicting no change"}}, "limits": "Three ordered boundaries stand for a polycrystal's. The sites fill independently, so solutes neither attract nor repel one another, beyond their own images 5 to 10 Å away. Whether the solute would dissolve or precipitate isn't tested. A site is set aside if the boundary rebuilds around it and stays so without the solute. In the small cell one grain can slide about 1 Å towards a solute. Such sites are kept, and their number is rough. A solute with no preference comes out near −0.05 eV, since the sites that are counted can make several monolayers. The boundaries in Ti, hcp Co and Au include twins or other boundaries of low energy, since some that are more general rebuild in the potential. r²SCAN in the DFT code gives hcp Co a fault of −75 mJ/m², against a measured 27 (Korner 1983), and magnetises Pd, which is held nonmagnetic here. The causes are unchecked. A solute with spin starts from one state in each cell, and no lower one is sought. In test cells of non-magnetic metals, of which only Cu's had a grain boundary, other starts lowered none by more than 0.13 eV, except Co in Au (0.7 eV). At the twist boundaries of Ti and hcp Co, the k-mesh lacks some of the cell's symmetry along its long axis, which the DFT code may warn of. The effect wasn't measured.", "values": [{"property": "volume that one dissolved atom adds", "value": -2.907, "unit": "Å³"}, {"property": "free energy of segregation to the boundaries", "value": -0.383, "unit": "eV"}, {"property": "segregation energy at the deepest site that was calculated", "value": -0.325, "unit": "eV"}], "free_energy_of_segregation_eV_by_kelvin": {"400": -0.326, "500": -0.342, "600": -0.362, "700": -0.383, "800": -0.407, "900": -0.431}, "report": "Au is fcc here, with a = 4.124 Å and a bulk modulus of 153 GPa.\nIn the grain, Al (in place of one Au, 12 neighbours at 2.86 Å and the next at 4.15) changes the volume by -2.91 Å³, or -17% of one Au atom's. The learned potential PET-OMat relaxed that cell, and r²SCAN's forces on it were too small to ask for a further step.\nThe energy to move one Al from the grain to each site, without vibrations, so that a negative one attracts it. The learned potential PET-OMat picked and first relaxed these sites, and r²SCAN in the DFT code relaxed them further wherever its forces asked for that. A site's number names a place in that clean boundary, and is the same for every solute in this metal. Its count can take in other sites that are nearly alike.\n  Σ9(221) tilt, clean 0.28 J/m² at 0 K:\n    -0.22 eV, counted as 7.8 sites/nm² (in place of one Au, 0.0 Å from site 1, with like sites only 2.92 Å apart, 10 neighbours at 2.58–2.94 Å and the next at 4.04)\n    -0.14 eV, counted as 7.8 sites/nm² (interstitial, with like sites only 2.91 Å apart, 8 neighbours at 2.45–2.65 Å and the next at 3.59)\n    -0.06 eV, counted as 7.8 sites/nm² (in place of one Au, 0.1 Å from site 3, with like sites only 2.92 Å apart, 10 neighbours at 2.57–2.97 Å and the next at 3.83)\n  Σ11(113) tilt, clean 0.12 J/m² at 0 K:\n    -0.11 eV, counted as 14.2 sites/nm² (in place of one Au, 0.1 Å from site 1, with like sites only 2.75 Å apart, 11 neighbours at 2.58–3.04 Å and the next at 3.96)\n    -0.03 eV, counted as 21.3 sites/nm² (in place of one Au, 0.0 Å from site 2, with like sites only 2.92 Å apart, 12 neighbours at 2.74–2.99 Å and the next at 4.13)\n    +0.10 eV, counted as 7.1 sites/nm² (in place of one Au, 0.1 Å from site 3, with like sites only 2.92 Å apart, 12 neighbours at 2.84–3.10 Å and the next at 4.20)\n    +0.42 eV, counted as 7.1 sites/nm² (interstitial, with like sites only 2.92 Å apart, 8 neighbours at 2.47–2.70 Å and the next at 3.29)\n  Σ5(100) twist, clean 0.32 J/m² at 0 K:\n    -0.32 eV, counted as 18.8 sites/nm² (in place of one Au, 0.3 Å from site 1, with like sites only 2.70 Å apart, 9 neighbours at 2.51–2.84 Å and the next at 3.45)\n    -0.25 eV, counted as 9.4 sites/nm² (interstitial, 9 neighbours at 2.48–2.74 Å and the next at 3.58)\n    -0.16 eV, counted as 18.8 sites/nm² (in place of one Au, 0.1 Å from site 4, with like sites only 2.85 Å apart, 12 neighbours at 2.74–3.21 Å and the next at 4.15)\n    Sites set aside, since the metal stayed rebuilt in the potential once the solute was gone: 1.\nTo the three boundaries together, at 700 K and a quarter of a monolayer, the free energy of segregation is -0.38 eV. It would be -0.29 without the vibrations and thermal expansion, which are the learned potential's, on the structures that it relaxed.", "cells": [{"cell": "clean grain", "dft_version": "0.2.0", "k_mesh": [6, 6, 6], "energy_eV": -1421658.4147126144, "stress_GPa": [[-0.0061, 0.0, 0.0], [0.0, -0.0061, 0.0], [0.0, 0.0, -0.0061]], "total_site_moment_bohr_magnetons": 0.0, "start_made_by": "the ideal lattice", "start_angstrom": {"symbols": ["Au", "Au", "Au", "Au", "Au", "Au", "Au", "Au", "Au", "Au", "Au", "Au", "Au", "Au", "Au", "Au", "Au", "Au", "Au", "Au", "Au", "Au", "Au", "Au", "Au", "Au", "Au", "Au", "Au", "Au", "Au", "Au", "Au", "Au", "Au", "Au", "Au", "Au", "Au", "Au", "Au", "Au", "Au", "Au", "Au", "Au", "Au", "Au", "Au", "Au", "Au", "Au", "Au", "Au", "Au", "Au", "Au", "Au", "Au", "Au", "Au", "Au", "Au", "Au", "Au", "Au", "Au", "Au", "Au", "Au", "Au", "Au", "Au", "Au", "Au", "Au", "Au", "Au", "Au", "Au", "Au", "Au", "Au", "Au", "Au", "Au", "Au", "Au", "Au", "Au", "Au", "Au", "Au", "Au", "Au", "Au", "Au", "Au", "Au", "Au", "Au", "Au", "Au", "Au", "Au", "Au", "Au", "Au"], "cell": [[12.3729, 0.0, 0.0], [0.0, 12.3729, 0.0], [0.0, 0.0, 12.3729]], "positions": [[0.0, 0.0, 0.0], [0.0, 2.06215, 2.06215], [2.06215, 0.0, 2.06215], [2.06215, 2.06215, 0.0], [0.0, 0.0, 4.1243], [0.0, 2.06215, 6.18645], [2.06215, 0.0, 6.18645], [2.06215, 2.06215, 4.1243], [0.0, 0.0, 8.2486], [0.0, 2.06215, 10.31075], [2.06215, 0.0, 10.31075], [2.06215, 2.06215, 8.2486], [0.0, 4.1243, 0.0], [0.0, 6.18645, 2.06215], [2.06215, 4.1243, 2.06215], [2.06215, 6.18645, 0.0], [0.0, 4.1243, 4.1243], [0.0, 6.18645, 6.18645], [2.06215, 4.1243, 6.18645], [2.06215, 6.18645, 4.1243], [0.0, 4.1243, 8.2486], [0.0, 6.18645, 10.31075], [2.06215, 4.1243, 10.31075], [2.06215, 6.18645, 8.2486], [0.0, 8.2486, 0.0], [0.0, 10.31075, 2.06215], [2.06215, 8.2486, 2.06215], [2.06215, 10.31075, 0.0], [0.0, 8.2486, 4.1243], [0.0, 10.31075, 6.18645], [2.06215, 8.2486, 6.18645], [2.06215, 10.31075, 4.1243], [0.0, 8.2486, 8.2486], [0.0, 10.31075, 10.31075], [2.06215, 8.2486, 10.31075], [2.06215, 10.31075, 8.2486], [4.1243, 0.0, 0.0], [4.1243, 2.06215, 2.06215], [6.18645, 0.0, 2.06215], [6.18645, 2.06215, 0.0], [4.1243, 0.0, 4.1243], [4.1243, 2.06215, 6.18645], [6.18645, 0.0, 6.18645], [6.18645, 2.06215, 4.1243], [4.1243, 0.0, 8.2486], [4.1243, 2.06215, 10.31075], [6.18645, 0.0, 10.31075], [6.18645, 2.06215, 8.2486], [4.1243, 4.1243, 0.0], [4.1243, 6.18645, 2.06215], [6.18645, 4.1243, 2.06215], [6.18645, 6.18645, 0.0], [4.1243, 4.1243, 4.1243], [4.1243, 6.18645, 6.18645], [6.18645, 4.1243, 6.18645], [6.18645, 6.18645, 4.1243], [4.1243, 4.1243, 8.2486], [4.1243, 6.18645, 10.31075], [6.18645, 4.1243, 10.31075], [6.18645, 6.18645, 8.2486], [4.1243, 8.2486, 0.0], [4.1243, 10.31075, 2.06215], [6.18645, 8.2486, 2.06215], [6.18645, 10.31075, 0.0], [4.1243, 8.2486, 4.1243], [4.1243, 10.31075, 6.18645], [6.18645, 8.2486, 6.18645], [6.18645, 10.31075, 4.1243], [4.1243, 8.2486, 8.2486], [4.1243, 10.31075, 10.31075], [6.18645, 8.2486, 10.31075], [6.18645, 10.31075, 8.2486], [8.2486, 0.0, 0.0], [8.2486, 2.06215, 2.06215], [10.31075, 0.0, 2.06215], [10.31075, 2.06215, 0.0], [8.2486, 0.0, 4.1243], [8.2486, 2.06215, 6.18645], [10.31075, 0.0, 6.18645], [10.31075, 2.06215, 4.1243], [8.2486, 0.0, 8.2486], [8.2486, 2.06215, 10.31075], [10.31075, 0.0, 10.31075], [10.31075, 2.06215, 8.2486], [8.2486, 4.1243, 0.0], [8.2486, 6.18645, 2.06215], [10.31075, 4.1243, 2.06215], [10.31075, 6.18645, 0.0], [8.2486, 4.1243, 4.1243], [8.2486, 6.18645, 6.18645], [10.31075, 4.1243, 6.18645], [10.31075, 6.18645, 4.1243], [8.2486, 4.1243, 8.2486], [8.2486, 6.18645, 10.31075], [10.31075, 4.1243, 10.31075], [10.31075, 6.18645, 8.2486], [8.2486, 8.2486, 0.0], [8.2486, 10.31075, 2.06215], [10.31075, 8.2486, 2.06215], [10.31075, 10.31075, 0.0], [8.2486, 8.2486, 4.1243], [8.2486, 10.31075, 6.18645], [10.31075, 8.2486, 6.18645], [10.31075, 10.31075, 4.1243], [8.2486, 8.2486, 8.2486], [8.2486, 10.31075, 10.31075], [10.31075, 8.2486, 10.31075], [10.31075, 10.31075, 8.2486]]}, "relaxed_by_dft_angstrom": {"symbols": ["Au", "Au", "Au", "Au", "Au", "Au", "Au", "Au", "Au", "Au", "Au", "Au", "Au", "Au", "Au", "Au", "Au", "Au", "Au", "Au", "Au", "Au", "Au", "Au", "Au", "Au", "Au", "Au", "Au", "Au", "Au", "Au", "Au", "Au", "Au", "Au", "Au", "Au", "Au", "Au", "Au", "Au", "Au", "Au", "Au", "Au", "Au", "Au", "Au", "Au", "Au", "Au", "Au", "Au", "Au", "Au", "Au", "Au", "Au", "Au", "Au", "Au", "Au", "Au", "Au", "Au", "Au", "Au", "Au", "Au", "Au", "Au", "Au", "Au", "Au", "Au", "Au", "Au", "Au", "Au", "Au", "Au", "Au", "Au", "Au", "Au", "Au", "Au", "Au", "Au", "Au", "Au", "Au", "Au", "Au", "Au", "Au", "Au", "Au", "Au", "Au", "Au", "Au", "Au", "Au", "Au", "Au", "Au"], "cell": [[12.3729, 0.0, 0.0], [0.0, 12.3729, 0.0], [0.0, 0.0, 12.3729]], "positions": [[0.0, 0.0, 0.0], [0.0, 2.06215, 2.06215], [2.06215, 0.0, 2.06215], [2.06215, 2.06215, 0.0], [0.0, 0.0, 4.1243], [0.0, 2.06215, 6.18645], [2.06215, 0.0, 6.18645], [2.06215, 2.06215, 4.1243], [0.0, 0.0, 8.2486], [0.0, 2.06215, 10.31075], [2.06215, 0.0, 10.31075], [2.06215, 2.06215, 8.2486], [0.0, 4.1243, 0.0], [0.0, 6.18645, 2.06215], [2.06215, 4.1243, 2.06215], [2.06215, 6.18645, 0.0], [0.0, 4.1243, 4.1243], [0.0, 6.18645, 6.18645], [2.06215, 4.1243, 6.18645], [2.06215, 6.18645, 4.1243], [0.0, 4.1243, 8.2486], [0.0, 6.18645, 10.31075], [2.06215, 4.1243, 10.31075], [2.06215, 6.18645, 8.2486], [0.0, 8.2486, 0.0], [0.0, 10.31075, 2.06215], [2.06215, 8.2486, 2.06215], [2.06215, 10.31075, 0.0], [0.0, 8.2486, 4.1243], [0.0, 10.31075, 6.18645], [2.06215, 8.2486, 6.18645], [2.06215, 10.31075, 4.1243], [0.0, 8.2486, 8.2486], [0.0, 10.31075, 10.31075], [2.06215, 8.2486, 10.31075], [2.06215, 10.31075, 8.2486], [4.1243, 0.0, 0.0], [4.1243, 2.06215, 2.06215], [6.18645, 0.0, 2.06215], [6.18645, 2.06215, 0.0], [4.1243, 0.0, 4.1243], [4.1243, 2.06215, 6.18645], [6.18645, 0.0, 6.18645], [6.18645, 2.06215, 4.1243], [4.1243, 0.0, 8.2486], [4.1243, 2.06215, 10.31075], [6.18645, 0.0, 10.31075], [6.18645, 2.06215, 8.2486], [4.1243, 4.1243, 0.0], [4.1243, 6.18645, 2.06215], [6.18645, 4.1243, 2.06215], [6.18645, 6.18645, 0.0], [4.1243, 4.1243, 4.1243], [4.1243, 6.18645, 6.18645], [6.18645, 4.1243, 6.18645], [6.18645, 6.18645, 4.1243], [4.1243, 4.1243, 8.2486], [4.1243, 6.18645, 10.31075], [6.18645, 4.1243, 10.31075], [6.18645, 6.18645, 8.2486], [4.1243, 8.2486, 0.0], [4.1243, 10.31075, 2.06215], [6.18645, 8.2486, 2.06215], [6.18645, 10.31075, 0.0], [4.1243, 8.2486, 4.1243], [4.1243, 10.31075, 6.18645], [6.18645, 8.2486, 6.18645], [6.18645, 10.31075, 4.1243], [4.1243, 8.2486, 8.2486], [4.1243, 10.31075, 10.31075], [6.18645, 8.2486, 10.31075], [6.18645, 10.31075, 8.2486], [8.2486, 0.0, 0.0], [8.2486, 2.06215, 2.06215], [10.31075, 0.0, 2.06215], [10.31075, 2.06215, 0.0], [8.2486, 0.0, 4.1243], [8.2486, 2.06215, 6.18645], [10.31075, 0.0, 6.18645], [10.31075, 2.06215, 4.1243], [8.2486, 0.0, 8.2486], [8.2486, 2.06215, 10.31075], [10.31075, 0.0, 10.31075], [10.31075, 2.06215, 8.2486], [8.2486, 4.1243, 0.0], [8.2486, 6.18645, 2.06215], [10.31075, 4.1243, 2.06215], [10.31075, 6.18645, 0.0], [8.2486, 4.1243, 4.1243], [8.2486, 6.18645, 6.18645], [10.31075, 4.1243, 6.18645], [10.31075, 6.18645, 4.1243], [8.2486, 4.1243, 8.2486], [8.2486, 6.18645, 10.31075], [10.31075, 4.1243, 10.31075], [10.31075, 6.18645, 8.2486], [8.2486, 8.2486, 0.0], [8.2486, 10.31075, 2.06215], [10.31075, 8.2486, 2.06215], [10.31075, 10.31075, 0.0], [8.2486, 8.2486, 4.1243], [8.2486, 10.31075, 6.18645], [10.31075, 8.2486, 6.18645], [10.31075, 10.31075, 4.1243], [8.2486, 8.2486, 8.2486], [8.2486, 10.31075, 10.31075], [10.31075, 8.2486, 10.31075], [10.31075, 10.31075, 8.2486]]}}, {"cell": "grain with one Al", "site": "in place of one Au, 12 neighbours at 2.86 Å and the next at 4.15", "energy_from_the_grain_eV": 0.0, "k_mesh": [6, 6, 6], "energy_eV": -1409036.0803001833, "stress_GPa": [[0.2284, 0.0, -0.0], [0.0, 0.2284, -0.0], [-0.0, -0.0, 0.2284]], "total_site_moment_bohr_magnetons": 0.0, "start_made_by": "relaxation in the learned potential PET-OMat", "start_angstrom": {"symbols": ["Al", "Au", "Au", "Au", "Au", "Au", "Au", "Au", "Au", "Au", "Au", "Au", "Au", "Au", "Au", "Au", "Au", "Au", "Au", "Au", "Au", "Au", "Au", "Au", "Au", "Au", "Au", "Au", "Au", "Au", "Au", "Au", "Au", "Au", "Au", "Au", "Au", "Au", "Au", "Au", "Au", "Au", "Au", "Au", "Au", "Au", "Au", "Au", "Au", "Au", "Au", "Au", "Au", "Au", "Au", "Au", "Au", "Au", "Au", "Au", "Au", "Au", "Au", "Au", "Au", "Au", "Au", "Au", "Au", "Au", "Au", "Au", "Au", "Au", "Au", "Au", "Au", "Au", "Au", "Au", "Au", "Au", "Au", "Au", "Au", "Au", "Au", "Au", "Au", "Au", "Au", "Au", "Au", "Au", "Au", "Au", "Au", "Au", "Au", "Au", "Au", "Au", "Au", "Au", "Au", "Au", "Au", "Au"], "cell": [[12.3729, 0.0, 0.0], [0.0, 12.3729, 0.0], [0.0, 0.0, 12.3729]], "positions": [[0.001141, 0.002503, 0.005775], [0.001141, 2.027161, 2.030433], [2.025799, 0.002503, 2.030433], [2.025799, 2.027161, 0.005775], [0.001141, 0.002503, 4.158747], [0.001141, 2.074618, 6.192225], [2.073256, 0.002503, 6.192225], [2.059022, 2.060384, 4.121609], [0.001141, 0.002503, 8.225703], [0.001141, 2.027161, 10.354017], [2.025799, 0.002503, 10.354017], [2.059022, 2.060384, 8.262841], [0.001141, 4.155475, 0.005775], [0.001141, 6.188953, 2.07789], [2.059022, 4.118337, 2.063656], [2.073256, 6.188953, 0.005775], [0.001141, 4.119901, 4.123172], [0.001141, 6.188953, 6.192225], [2.06342, 4.126321, 6.192225], [2.06342, 6.188953, 4.129593], [0.001141, 4.119901, 8.261278], [0.001141, 6.188953, 10.30656], [2.059022, 4.118337, 10.320794], [2.06342, 6.188953, 8.254857], [0.001141, 8.222431, 0.005775], [0.001141, 10.350745, 2.030433], [2.059022, 8.259569, 2.063656], [2.025799, 10.350745, 0.005775], [0.001141, 8.258006, 4.123172], [0.001141, 10.303288, 6.192225], [2.06342, 8.251585, 6.192225], [2.059022, 10.317522, 4.121609], [0.001141, 8.258006, 8.261278], [0.001141, 10.350745, 10.354017], [2.059022, 8.259569, 10.320794], [2.059022, 10.317522, 8.262841], [4.154113, 0.002503, 0.005775], [4.116975, 2.060384, 2.063656], [6.187591, 0.002503, 2.07789], [6.187591, 2.074618, 0.005775], [4.118539, 0.002503, 4.123172], [4.12496, 2.064781, 6.192225], [6.187591, 0.002503, 6.192225], [6.187591, 2.064781, 4.129593], [4.118539, 0.002503, 8.261278], [4.116975, 2.060384, 10.320794], [6.187591, 0.002503, 10.30656], [6.187591, 2.064781, 8.254857], [4.118539, 4.119901, 0.005775], [4.12496, 6.188953, 2.068053], [6.187591, 4.126321, 2.068053], [6.187591, 6.188953, 0.005775], [4.123086, 4.124448, 4.12772], [4.125429, 6.188953, 6.192225], [6.187591, 4.126791, 6.192225], [6.187591, 6.188953, 4.130062], [4.123086, 4.124448, 8.25673], [4.12496, 6.188953, 10.316397], [6.187591, 4.126321, 10.316397], [6.187591, 6.188953, 8.254388], [4.118539, 8.258006, 0.005775], [4.116975, 10.317522, 2.063656], [6.187591, 8.251585, 2.068053], [6.187591, 10.303288, 0.005775], [4.123086, 8.253459, 4.12772], [4.12496, 10.313125, 6.192225], [6.187591, 8.251116, 6.192225], [6.187591, 10.313125, 4.129593], [4.123086, 8.253459, 8.25673], [4.116975, 10.317522, 10.320794], [6.187591, 8.251585, 10.316397], [6.187591, 10.313125, 8.254857], [8.221069, 0.002503, 0.005775], [8.258208, 2.060384, 2.063656], [10.349383, 0.002503, 2.030433], [10.349383, 2.027161, 0.005775], [8.256644, 0.002503, 4.123172], [8.250223, 2.064781, 6.192225], [10.301927, 0.002503, 6.192225], [10.31616, 2.060384, 4.121609], [8.256644, 0.002503, 8.261278], [8.258208, 2.060384, 10.320794], [10.349383, 0.002503, 10.354017], [10.31616, 2.060384, 8.262841], [8.256644, 4.119901, 0.005775], [8.250223, 6.188953, 2.068053], [10.31616, 4.118337, 2.063656], [10.301927, 6.188953, 0.005775], [8.252097, 4.124448, 4.12772], [8.249754, 6.188953, 6.192225], [10.311763, 4.126321, 6.192225], [10.311763, 6.188953, 4.129593], [8.252097, 4.124448, 8.25673], [8.250223, 6.188953, 10.316397], [10.31616, 4.118337, 10.320794], [10.311763, 6.188953, 8.254857], [8.256644, 8.258006, 0.005775], [8.258208, 10.317522, 2.063656], [10.31616, 8.259569, 2.063656], [10.349383, 10.350745, 0.005775], [8.252097, 8.253459, 4.12772], [8.250223, 10.313125, 6.192225], [10.311763, 8.251585, 6.192225], [10.31616, 10.317522, 4.121609], [8.252097, 8.253459, 8.25673], [8.258208, 10.317522, 10.320794], [10.31616, 8.259569, 10.320794], [10.31616, 10.317522, 8.262841]]}, "relaxed_by_dft_angstrom": {"symbols": ["Al", "Au", "Au", "Au", "Au", "Au", "Au", "Au", "Au", "Au", "Au", "Au", "Au", "Au", "Au", "Au", "Au", "Au", "Au", "Au", "Au", "Au", "Au", "Au", "Au", "Au", "Au", "Au", "Au", "Au", "Au", "Au", "Au", "Au", "Au", "Au", "Au", "Au", "Au", "Au", "Au", "Au", "Au", "Au", "Au", "Au", "Au", "Au", "Au", "Au", "Au", "Au", "Au", "Au", "Au", "Au", "Au", "Au", "Au", "Au", "Au", "Au", "Au", "Au", "Au", "Au", "Au", "Au", "Au", "Au", "Au", "Au", "Au", "Au", "Au", "Au", "Au", "Au", "Au", "Au", "Au", "Au", "Au", "Au", "Au", "Au", "Au", "Au", "Au", "Au", "Au", "Au", "Au", "Au", "Au", "Au", "Au", "Au", "Au", "Au", "Au", "Au", "Au", "Au", "Au", "Au", "Au", "Au"], "cell": [[12.3729, 0.0, 0.0], [0.0, 12.3729, 0.0], [0.0, 0.0, 12.3729]], "positions": [[0.001141, 0.002503, 0.005775], [0.001141, 2.027161, 2.030433], [2.025799, 0.002503, 2.030433], [2.025799, 2.027161, 0.005775], [0.001141, 0.002503, 4.158747], [0.001141, 2.074618, 6.192225], [2.073256, 0.002503, 6.192225], [2.059022, 2.060384, 4.121609], [0.001141, 0.002503, 8.225703], [0.001141, 2.027161, 10.354017], [2.025799, 0.002503, 10.354017], [2.059022, 2.060384, 8.262841], [0.001141, 4.155475, 0.005775], [0.001141, 6.188953, 2.07789], [2.059022, 4.118337, 2.063656], [2.073256, 6.188953, 0.005775], [0.001141, 4.1199, 4.123172], [0.001141, 6.188953, 6.192225], [2.063419, 4.126321, 6.192225], [2.063419, 6.188953, 4.129593], [0.001141, 4.1199, 8.261278], [0.001141, 6.188953, 10.30656], [2.059022, 4.118337, 10.320794], [2.063419, 6.188953, 8.254857], [0.001141, 8.222431, 0.005775], [0.001141, 10.350745, 2.030433], [2.059022, 8.259569, 2.063656], [2.025799, 10.350745, 0.005775], [0.001141, 8.258006, 4.123172], [0.001141, 10.303288, 6.192225], [2.063419, 8.251585, 6.192225], [2.059022, 10.317522, 4.121609], [0.001141, 8.258006, 8.261278], [0.001141, 10.350745, 10.354017], [2.059022, 8.259569, 10.320794], [2.059022, 10.317522, 8.262841], [4.154113, 0.002503, 0.005775], [4.116975, 2.060384, 2.063656], [6.187591, 0.002503, 2.07789], [6.187591, 2.074618, 0.005775], [4.118539, 0.002503, 4.123172], [4.124959, 2.064781, 6.192225], [6.187591, 0.002503, 6.192225], [6.187591, 2.064781, 4.129593], [4.118539, 0.002503, 8.261278], [4.116975, 2.060384, 10.320794], [6.187591, 0.002503, 10.30656], [6.187591, 2.064781, 8.254857], [4.118539, 4.1199, 0.005775], [4.124959, 6.188953, 2.068053], [6.187591, 4.126321, 2.068053], [6.187591, 6.188953, 0.005775], [4.123086, 4.124448, 4.12772], [4.125429, 6.188953, 6.192225], [6.187591, 4.12679, 6.192225], [6.187591, 6.188953, 4.130062], [4.123086, 4.124448, 8.25673], [4.124959, 6.188953, 10.316397], [6.187591, 4.126321, 10.316397], [6.187591, 6.188953, 8.254388], [4.118539, 8.258006, 0.005775], [4.116975, 10.317522, 2.063656], [6.187591, 8.251585, 2.068053], [6.187591, 10.303288, 0.005775], [4.123086, 8.253458, 4.12772], [4.124959, 10.313125, 6.192225], [6.187591, 8.251116, 6.192225], [6.187591, 10.313125, 4.129593], [4.123086, 8.253458, 8.25673], [4.116975, 10.317522, 10.320794], [6.187591, 8.251585, 10.316397], [6.187591, 10.313125, 8.254857], [8.221069, 0.002503, 0.005775], [8.258207, 2.060384, 2.063656], [10.349383, 0.002503, 2.030433], [10.349383, 2.027161, 0.005775], [8.256644, 0.002503, 4.123172], [8.250223, 2.064781, 6.192225], [10.301926, 0.002503, 6.192225], [10.31616, 2.060384, 4.121609], [8.256644, 0.002503, 8.261278], [8.258207, 2.060384, 10.320794], [10.349383, 0.002503, 10.354017], [10.31616, 2.060384, 8.262841], [8.256644, 4.1199, 0.005775], [8.250223, 6.188953, 2.068053], [10.31616, 4.118337, 2.063656], [10.301926, 6.188953, 0.005775], [8.252097, 4.124448, 4.12772], [8.249754, 6.188953, 6.192225], [10.311763, 4.126321, 6.192225], [10.311763, 6.188953, 4.129593], [8.252097, 4.124448, 8.25673], [8.250223, 6.188953, 10.316397], [10.31616, 4.118337, 10.320794], [10.311763, 6.188953, 8.254857], [8.256644, 8.258006, 0.005775], [8.258207, 10.317522, 2.063656], [10.31616, 8.259569, 2.063656], [10.349383, 10.350745, 0.005775], [8.252097, 8.253458, 4.12772], [8.250223, 10.313125, 6.192225], [10.311763, 8.251585, 6.192225], [10.31616, 10.317522, 4.121609], [8.252097, 8.253458, 8.25673], [8.258207, 10.317522, 10.320794], [10.31616, 8.259569, 10.320794], [10.31616, 10.317522, 8.262841]]}}, {"cell": "clean Σ9(221) tilt boundary", "k_mesh": [4, 4, 2], "energy_eV": -1263693.6479817806, "stress_GPa": [[1.8215, -0.0, -0.0], [-0.0, 0.8446, -0.0224], [-0.0, -0.0224, 0.1522]], "total_site_moment_bohr_magnetons": 0.0, "start_made_by": "relaxation in the learned potential PET-OMat", "start_angstrom": {"symbols": ["Au", "Au", "Au", "Au", "Au", "Au", "Au", "Au", "Au", "Au", "Au", "Au", "Au", "Au", "Au", "Au", "Au", "Au", "Au", "Au", "Au", "Au", "Au", "Au", "Au", "Au", "Au", "Au", "Au", "Au", "Au", "Au", "Au", "Au", "Au", "Au", "Au", "Au", "Au", "Au", "Au", "Au", "Au", "Au", "Au", "Au", "Au", "Au", "Au", "Au", "Au", "Au", "Au", "Au", "Au", "Au", "Au", "Au", "Au", "Au", "Au", "Au", "Au", "Au", "Au", "Au", "Au", "Au", "Au", "Au", "Au", "Au", "Au", "Au", "Au", "Au", "Au", "Au", "Au", "Au", "Au", "Au", "Au", "Au", "Au", "Au", "Au", "Au", "Au", "Au", "Au", "Au", "Au", "Au", "Au", "Au"], "cell": [[8.748961, -0.0, -0.0], [-0.0, 8.748961, -0.0], [-0.0, 0.874896, 22.723757]], "positions": [[0.733412, 8.960013, 17.651786], [2.191572, 2.654693, 18.190773], [0.733412, 5.008933, 18.8799], [2.191572, 7.443583, 19.701152], [0.733412, 1.157521, 20.371398], [2.191572, 3.588873, 20.951993], [0.733412, 5.997183, 21.730097], [2.191572, 8.419217, 22.417087], [0.733412, 1.274692, 0.333305], [2.191572, 3.696726, 1.020296], [0.733412, 6.105035, 1.798399], [2.191572, 8.536388, 2.378995], [0.733412, 2.250326, 3.049241], [2.191572, 4.684976, 3.870492], [0.733412, 7.039216, 4.559619], [2.191572, 0.733896, 5.098607], [2.191572, 6.579051, 16.989356], [0.733412, 2.227644, 15.759791], [2.191572, 4.598527, 15.063931], [0.733412, 7.06246, 14.569688], [2.191572, 0.665099, 13.858661], [0.733412, 3.07793, 13.030464], [2.191572, 5.591557, 12.386317], [0.733412, 8.031318, 11.790418], [2.191572, 1.662591, 10.959975], [0.733412, 4.102352, 10.364076], [2.191572, 6.615979, 9.719929], [0.733412, 9.02881, 8.891731], [2.191572, 2.631449, 8.180705], [0.733412, 5.095382, 7.686462], [2.191572, 7.466265, 6.990602], [0.733412, 3.114858, 5.761037], [3.649732, 8.960013, 17.651786], [5.107893, 2.654693, 18.190773], [3.649732, 5.008933, 18.8799], [5.107893, 7.443583, 19.701152], [3.649732, 1.157521, 20.371398], [5.107893, 3.588873, 20.951993], [3.649732, 5.997183, 21.730097], [5.107893, 8.419217, 22.417087], [3.649732, 1.274692, 0.333305], [5.107893, 3.696726, 1.020296], [3.649732, 6.105035, 1.798399], [5.107893, 8.536388, 2.378995], [3.649732, 2.250326, 3.049241], [5.107893, 4.684976, 3.870492], [3.649732, 7.039216, 4.559619], [5.107893, 0.733896, 5.098607], [5.107893, 6.579051, 16.989356], [3.649732, 2.227644, 15.759791], [5.107893, 4.598527, 15.063931], [3.649732, 7.06246, 14.569688], [5.107893, 0.665099, 13.858661], [3.649732, 3.07793, 13.030464], [5.107893, 5.591557, 12.386317], [3.649732, 8.031318, 11.790418], [5.107893, 1.662591, 10.959975], [3.649732, 4.102352, 10.364076], [5.107893, 6.615979, 9.719929], [3.649732, 9.02881, 8.891731], [5.107893, 2.631449, 8.180705], [3.649732, 5.095382, 7.686462], [5.107893, 7.466265, 6.990602], [3.649732, 3.114858, 5.761037], [6.566053, 8.960013, 17.651786], [8.024213, 2.654693, 18.190773], [6.566053, 5.008933, 18.8799], [8.024213, 7.443583, 19.701152], [6.566053, 1.157521, 20.371398], [8.024213, 3.588873, 20.951993], [6.566053, 5.997183, 21.730097], [8.024213, 8.419217, 22.417087], [6.566053, 1.274692, 0.333305], [8.024213, 3.696726, 1.020296], [6.566053, 6.105035, 1.798399], [8.024213, 8.536388, 2.378995], [6.566053, 2.250326, 3.049241], [8.024213, 4.684976, 3.870492], [6.566053, 7.039216, 4.559619], [8.024213, 0.733896, 5.098607], [8.024213, 6.579051, 16.989356], [6.566053, 2.227644, 15.759791], [8.024213, 4.598527, 15.063931], [6.566053, 7.06246, 14.569688], [8.024213, 0.665099, 13.858661], [6.566053, 3.07793, 13.030464], [8.024213, 5.591557, 12.386317], [6.566053, 8.031318, 11.790418], [8.024213, 1.662591, 10.959975], [6.566053, 4.102352, 10.364076], [8.024213, 6.615979, 9.719929], [6.566053, 9.02881, 8.891731], [8.024213, 2.631449, 8.180705], [6.566053, 5.095382, 7.686462], [8.024213, 7.466265, 6.990602], [6.566053, 3.114858, 5.761037]]}, "relaxed_by_dft_angstrom": {"symbols": ["Au", "Au", "Au", "Au", "Au", "Au", "Au", "Au", "Au", "Au", "Au", "Au", "Au", "Au", "Au", "Au", "Au", "Au", "Au", "Au", "Au", "Au", "Au", "Au", "Au", "Au", "Au", "Au", "Au", "Au", "Au", "Au", "Au", "Au", "Au", "Au", "Au", "Au", "Au", "Au", "Au", "Au", "Au", "Au", "Au", "Au", "Au", "Au", "Au", "Au", "Au", "Au", "Au", "Au", "Au", "Au", "Au", "Au", "Au", "Au", "Au", "Au", "Au", "Au", "Au", "Au", "Au", "Au", "Au", "Au", "Au", "Au", "Au", "Au", "Au", "Au", "Au", "Au", "Au", "Au", "Au", "Au", "Au", "Au", "Au", "Au", "Au", "Au", "Au", "Au", "Au", "Au", "Au", "Au", "Au", "Au"], "cell": [[8.748961, 0.0, 0.0], [0.0, 8.748961, 0.0], [0.0, 0.874896, 22.723757]], "positions": [[0.733412, 8.955521, 17.629233], [2.191572, 2.656861, 18.177018], [0.733412, 5.007063, 18.882518], [2.191572, 7.455437, 19.694462], [0.733412, 1.166417, 20.348328], [2.191572, 3.591299, 20.96301], [0.733412, 6.002419, 21.722182], [2.191572, 8.431066, 22.413244], [0.733412, 1.262843, 0.337149], [2.191572, 3.69149, 1.02821], [0.733412, 6.10261, 1.787383], [2.191572, 8.527492, 2.402065], [0.733412, 2.238472, 3.055931], [2.191572, 4.686846, 3.867875], [0.733412, 7.037048, 4.573375], [2.191572, 0.738388, 5.12116], [2.191572, 6.568374, 16.993431], [0.733412, 2.22723, 15.748321], [2.191572, 4.59751, 15.075037], [0.733412, 7.068918, 14.577137], [2.191572, 0.666951, 13.856788], [0.733412, 3.088457, 13.025806], [2.191572, 5.590352, 12.39871], [0.733412, 8.030089, 11.785881], [2.191572, 1.66382, 10.964511], [0.733412, 4.103557, 10.351683], [2.191572, 6.605452, 9.724587], [0.733412, 9.026958, 8.893605], [2.191572, 2.624991, 8.173255], [0.733412, 5.096399, 7.675355], [2.191572, 7.466679, 7.002071], [0.733412, 3.125535, 5.756962], [3.649732, 8.955521, 17.629233], [5.107893, 2.656861, 18.177018], [3.649732, 5.007063, 18.882518], [5.107893, 7.455437, 19.694462], [3.649732, 1.166417, 20.348328], [5.107893, 3.591299, 20.96301], [3.649732, 6.002419, 21.722182], [5.107893, 8.431066, 22.413244], [3.649732, 1.262843, 0.337149], [5.107893, 3.69149, 1.02821], [3.649732, 6.10261, 1.787383], [5.107893, 8.527492, 2.402065], [3.649732, 2.238472, 3.055931], [5.107893, 4.686846, 3.867875], [3.649732, 7.037048, 4.573375], [5.107893, 0.738388, 5.12116], [5.107893, 6.568374, 16.993431], [3.649732, 2.22723, 15.748321], [5.107893, 4.59751, 15.075037], [3.649732, 7.068918, 14.577137], [5.107893, 0.666951, 13.856788], [3.649732, 3.088457, 13.025806], [5.107893, 5.590352, 12.39871], [3.649732, 8.030089, 11.785881], [5.107893, 1.66382, 10.964511], [3.649732, 4.103557, 10.351683], [5.107893, 6.605452, 9.724587], [3.649732, 9.026958, 8.893605], [5.107893, 2.624991, 8.173255], [3.649732, 5.096399, 7.675355], [5.107893, 7.466679, 7.002071], [3.649732, 3.125535, 5.756962], [6.566053, 8.955521, 17.629233], [8.024213, 2.656861, 18.177018], [6.566053, 5.007063, 18.882518], [8.024213, 7.455437, 19.694462], [6.566053, 1.166417, 20.348328], [8.024213, 3.591299, 20.96301], [6.566053, 6.002419, 21.722182], [8.024213, 8.431066, 22.413244], [6.566053, 1.262843, 0.337149], [8.024213, 3.69149, 1.02821], [6.566053, 6.10261, 1.787383], [8.024213, 8.527492, 2.402065], [6.566053, 2.238472, 3.055931], [8.024213, 4.686846, 3.867875], [6.566053, 7.037048, 4.573375], [8.024213, 0.738388, 5.12116], [8.024213, 6.568374, 16.993431], [6.566053, 2.22723, 15.748321], [8.024213, 4.59751, 15.075037], [6.566053, 7.068918, 14.577137], [8.024213, 0.666951, 13.856788], [6.566053, 3.088457, 13.025806], [8.024213, 5.590352, 12.39871], [6.566053, 8.030089, 11.785881], [8.024213, 1.66382, 10.964511], [6.566053, 4.103557, 10.351683], [8.024213, 6.605452, 9.724587], [6.566053, 9.026958, 8.893605], [8.024213, 2.624991, 8.173255], [6.566053, 5.096399, 7.675355], [8.024213, 7.466679, 7.002071], [6.566053, 3.125535, 5.756962]]}}, {"cell": "Σ9(221) tilt boundary with one Al", "site": "in place of one Au, 0.0 Å from site 1, with like sites only 2.92 Å apart, 10 neighbours at 2.58–2.94 Å and the next at 4.04", "energy_from_the_grain_eV": -0.22, "k_mesh": [4, 4, 2], "energy_eV": -1251071.5266528525, "stress_GPa": [[2.2105, -0.0, -0.0], [-0.0, 1.1846, 0.0566], [-0.0, 0.0566, 0.6326]], "total_site_moment_bohr_magnetons": 0.0, "start_made_by": "relaxation in the learned potential PET-OMat", "start_angstrom": {"symbols": ["Au", "Au", "Au", "Au", "Au", "Au", "Au", "Au", "Au", "Au", "Au", "Au", "Au", "Au", "Au", "Au", "Al", "Au", "Au", "Au", "Au", "Au", "Au", "Au", "Au", "Au", "Au", "Au", "Au", "Au", "Au", "Au", "Au", "Au", "Au", "Au", "Au", "Au", "Au", "Au", "Au", "Au", "Au", "Au", "Au", "Au", "Au", "Au", "Au", "Au", "Au", "Au", "Au", "Au", "Au", "Au", "Au", "Au", "Au", "Au", "Au", "Au", "Au", "Au", "Au", "Au", "Au", "Au", "Au", "Au", "Au", "Au", "Au", "Au", "Au", "Au", "Au", "Au", "Au", "Au", "Au", "Au", "Au", "Au", "Au", "Au", "Au", "Au", "Au", "Au", "Au", "Au", "Au", "Au", "Au", "Au"], "cell": [[8.748961, 0.0, 0.0], [0.0, 8.748961, 0.0], [0.0, 0.874896, 22.723757]], "positions": [[0.760855, 8.84129, 17.469984], [2.192516, 2.514847, 18.189738], [0.786531, 4.955362, 18.756122], [2.192516, 7.396146, 19.608367], [0.73751, 1.109825, 20.296549], [2.192516, 3.562413, 20.935871], [0.740682, 5.97613, 21.689738], [2.192516, 8.405695, 22.380545], [0.736905, 1.242204, 0.314097], [2.192516, 3.677051, 1.010759], [0.737167, 6.094654, 1.776939], [2.192516, 8.525308, 2.388175], [0.736207, 2.237826, 3.053972], [2.192516, 4.685936, 3.862002], [0.736659, 7.039085, 4.576175], [2.192516, 0.743152, 5.119372], [2.192516, 6.615903, 17.064165], [0.733942, 2.286768, 15.750664], [2.192516, 4.736874, 15.317022], [0.765602, 7.190981, 14.766051], [2.192516, 0.754344, 13.837049], [0.749605, 3.169973, 13.052382], [2.192516, 5.648938, 12.523421], [0.739841, 8.050989, 11.830557], [2.192516, 1.699761, 10.984208], [0.740065, 4.152984, 10.388087], [2.192516, 6.627456, 9.767498], [0.736922, 9.043552, 8.90955], [2.192516, 2.647599, 8.201], [0.735419, 5.109009, 7.697505], [2.192516, 7.477693, 7.016288], [0.736679, 3.135513, 5.769156], [3.624178, 8.84129, 17.469984], [5.099848, 2.592828, 18.186261], [3.598502, 4.955362, 18.756122], [5.113387, 7.432462, 19.69797], [3.647523, 1.109825, 20.296549], [5.088127, 3.566775, 20.947259], [3.64435, 5.97613, 21.689738], [5.102516, 8.414842, 22.401883], [3.648128, 1.242204, 0.314097], [5.102548, 3.675293, 1.016922], [3.647866, 6.094654, 1.776939], [5.105596, 8.519555, 2.396545], [3.648826, 2.237826, 3.053972], [5.107889, 4.686967, 3.865075], [3.648374, 7.039085, 4.576175], [5.108582, 0.744902, 5.116013], [5.129081, 6.504498, 17.034482], [3.651091, 2.286768, 15.750664], [5.114856, 4.620745, 15.060252], [3.619431, 7.190981, 14.766051], [5.10403, 0.706931, 13.858403], [3.635428, 3.169973, 13.052382], [5.10038, 5.647196, 12.431796], [3.645191, 8.050989, 11.830557], [5.102729, 1.693591, 10.973699], [3.644967, 4.152984, 10.388087], [5.106753, 6.633607, 9.743131], [3.648111, 9.043552, 8.90955], [5.107646, 2.641907, 8.18924], [3.649614, 5.109009, 7.697505], [5.106013, 7.476597, 7.008025], [3.648354, 3.135513, 5.769156], [6.566997, 8.930225, 17.607706], [8.034145, 2.592828, 18.186261], [6.566997, 4.953946, 18.911309], [8.020606, 7.432462, 19.69797], [6.566997, 1.150492, 20.33917], [8.045867, 3.566775, 20.947259], [6.566997, 5.973347, 21.724282], [8.031478, 8.414842, 22.401883], [6.566997, 1.244231, 0.332262], [8.031446, 3.675293, 1.016922], [6.566997, 6.092862, 1.780275], [8.028398, 8.519555, 2.396545], [6.566997, 2.239525, 3.051922], [8.026105, 4.686967, 3.865075], [6.566997, 7.039066, 4.575414], [8.025411, 0.744902, 5.116013], [8.004913, 6.504498, 17.034482], [6.566997, 2.237922, 15.758653], [8.019137, 4.620745, 15.060252], [6.566997, 7.10671, 14.603606], [8.029964, 0.706931, 13.858403], [6.566997, 3.113065, 13.023514], [8.033613, 5.647196, 12.431796], [6.566997, 8.064845, 11.80309], [8.031265, 1.693591, 10.973699], [6.566997, 4.140331, 10.370609], [8.027241, 6.633607, 9.743131], [6.566997, 9.0434, 8.896635], [8.026347, 2.641907, 8.18924], [6.566997, 5.109248, 7.688747], [8.027981, 7.476597, 7.008025], [6.566997, 3.133679, 5.765982]]}, "relaxed_by_dft_angstrom": {"symbols": ["Au", "Au", "Au", "Au", "Au", "Au", "Au", "Au", "Au", "Au", "Au", "Au", "Au", "Au", "Au", "Au", "Al", "Au", "Au", "Au", "Au", "Au", "Au", "Au", "Au", "Au", "Au", "Au", "Au", "Au", "Au", "Au", "Au", "Au", "Au", "Au", "Au", "Au", "Au", "Au", "Au", "Au", "Au", "Au", "Au", "Au", "Au", "Au", "Au", "Au", "Au", "Au", "Au", "Au", "Au", "Au", "Au", "Au", "Au", "Au", "Au", "Au", "Au", "Au", "Au", "Au", "Au", "Au", "Au", "Au", "Au", "Au", "Au", "Au", "Au", "Au", "Au", "Au", "Au", "Au", "Au", "Au", "Au", "Au", "Au", "Au", "Au", "Au", "Au", "Au", "Au", "Au", "Au", "Au", "Au", "Au"], "cell": [[8.748961, 0.0, 0.0], [0.0, 8.748961, 0.0], [0.0, 0.874896, 22.723757]], "positions": [[0.766595, 8.844852, 17.490002], [2.192516, 2.527517, 18.21089], [0.785141, 4.972437, 18.765147], [2.192516, 7.394963, 19.605889], [0.736376, 1.107219, 20.321286], [2.192516, 3.563508, 20.941888], [0.740505, 5.974096, 21.696093], [2.192516, 8.394201, 22.383878], [0.734687, 1.241034, 0.321605], [2.192516, 3.676153, 1.01109], [0.736865, 6.093582, 1.783568], [2.192516, 8.524576, 2.384504], [0.736596, 2.237483, 3.050553], [2.192516, 4.684975, 3.860983], [0.73622, 7.036106, 4.576321], [2.192516, 0.738149, 5.11256], [2.192516, 6.597875, 17.036929], [0.737994, 2.290142, 15.762099], [2.192516, 4.733504, 15.253257], [0.763587, 7.188219, 14.753263], [2.192516, 0.747846, 13.837298], [0.747691, 3.158378, 13.047502], [2.192516, 5.641527, 12.482254], [0.738163, 8.049289, 11.828416], [2.192516, 1.696651, 10.976976], [0.737659, 4.143796, 10.374458], [2.192516, 6.628954, 9.75286], [0.735938, 9.04603, 8.908654], [2.192516, 2.645458, 8.188388], [0.733909, 5.10947, 7.68705], [2.192516, 7.479418, 7.012577], [0.736586, 3.12875, 5.763364], [3.618437, 8.844852, 17.490002], [5.094377, 2.595924, 18.204122], [3.599891, 4.972437, 18.765147], [5.114305, 7.430701, 19.702016], [3.648656, 1.107219, 20.321286], [5.088662, 3.565912, 20.953289], [3.644528, 5.974096, 21.696093], [5.104711, 8.402693, 22.410851], [3.650346, 1.241034, 0.321605], [5.103474, 3.678172, 1.020631], [3.648167, 6.093582, 1.783568], [5.106998, 8.520628, 2.396816], [3.648436, 2.237483, 3.050553], [5.109088, 4.685637, 3.867293], [3.648813, 7.036106, 4.576321], [5.109108, 0.742075, 5.109277], [5.135402, 6.519906, 17.031386], [3.647039, 2.290142, 15.762099], [5.107237, 4.628787, 15.05526], [3.621446, 7.188219, 14.753263], [5.105383, 0.71073, 13.867014], [3.637341, 3.158378, 13.047502], [5.102154, 5.643133, 12.416737], [3.646869, 8.049289, 11.828416], [5.102755, 1.694131, 10.977321], [3.647374, 4.143796, 10.374458], [5.106643, 6.634859, 9.736144], [3.649095, 9.04603, 8.908654], [5.107855, 2.64441, 8.186459], [3.651123, 5.10947, 7.68705], [5.106504, 7.485872, 7.007861], [3.648447, 3.12875, 5.763364], [6.566997, 8.945278, 17.621148], [8.039616, 2.595924, 18.204122], [6.566997, 4.953049, 18.910794], [8.019689, 7.430701, 19.702016], [6.566997, 1.141877, 20.360188], [8.045332, 3.565912, 20.953289], [6.566997, 5.96454, 21.72532], [8.029283, 8.402693, 22.410851], [6.566997, 1.244949, 0.337885], [8.03052, 3.678172, 1.020631], [6.566997, 6.094327, 1.787332], [8.026996, 8.520628, 2.396816], [6.566997, 2.241965, 3.052316], [8.024905, 4.685637, 3.867293], [6.566997, 7.035463, 4.579326], [8.024886, 0.742075, 5.109277], [7.998592, 6.519906, 17.031386], [6.566997, 2.257366, 15.773679], [8.026757, 4.628787, 15.05526], [6.566997, 7.108745, 14.589818], [8.028611, 0.71073, 13.867014], [6.566997, 3.116717, 13.029545], [8.031839, 5.643133, 12.416737], [6.566997, 8.06825, 11.800992], [8.031239, 1.694131, 10.977321], [6.566997, 4.135417, 10.36695], [8.027351, 6.634859, 9.736144], [6.566997, 9.048005, 8.904201], [8.026139, 2.64441, 8.186459], [6.566997, 5.112535, 7.685806], [8.02749, 7.485872, 7.007861], [6.566997, 3.129028, 5.766389]]}}, {"cell": "Σ9(221) tilt boundary with one Al", "site": "interstitial, with like sites only 2.91 Å apart, 8 neighbours at 2.45–2.65 Å and the next at 3.59", "energy_from_the_grain_eV": -0.141, "k_mesh": [4, 4, 2], "energy_eV": -1264234.876605328, "stress_GPa": [[1.0351, -0.0, -0.0], [-0.0, -0.2486, -0.0874], [-0.0, -0.0874, -1.3213]], "total_site_moment_bohr_magnetons": 0.0, "start_made_by": "relaxation in the learned potential PET-OMat", "start_angstrom": {"symbols": ["Au", "Au", "Au", "Au", "Au", "Au", "Au", "Au", "Au", "Au", "Au", "Au", "Au", "Au", "Au", "Au", "Au", "Au", "Au", "Au", "Au", "Au", "Au", "Au", "Au", "Au", "Au", "Au", "Au", "Au", "Au", "Au", "Au", "Au", "Au", "Au", "Au", "Au", "Au", "Au", "Au", "Au", "Au", "Au", "Au", "Au", "Au", "Au", "Au", "Au", "Au", "Au", "Au", "Au", "Au", "Au", "Au", "Au", "Au", "Au", "Au", "Au", "Au", "Au", "Au", "Au", "Au", "Au", "Au", "Au", "Au", "Au", "Au", "Au", "Au", "Au", "Au", "Au", "Au", "Au", "Au", "Au", "Au", "Au", "Au", "Au", "Au", "Au", "Au", "Au", "Au", "Au", "Au", "Au", "Au", "Au", "Al"], "cell": [[8.748961, 0.0, 0.0], [0.0, 8.748961, 0.0], [0.0, 0.874896, 22.723757]], "positions": [[0.733886, 8.966114, 17.677422], [2.175158, 2.706429, 18.17707], [0.733886, 5.035584, 18.900227], [2.181619, 7.442996, 19.753731], [0.733886, 1.1748, 20.373766], [2.186093, 3.596133, 20.984242], [0.733886, 5.991771, 21.76053], [2.188083, 8.430576, 22.450636], [0.733886, 1.261864, 0.356265], [2.189993, 3.685115, 1.054188], [0.733886, 6.09894, 1.802807], [2.18993, 8.528016, 2.426517], [0.733886, 2.233289, 3.071022], [2.188375, 4.689977, 3.87825], [0.733886, 7.043074, 4.567981], [2.191867, 0.740296, 5.139357], [2.187374, 6.581652, 17.004418], [0.733886, 2.190248, 15.746534], [2.184946, 4.579602, 15.123595], [0.733886, 7.053866, 14.581796], [2.189423, 0.656631, 13.814131], [0.733886, 3.077191, 13.039474], [2.183052, 5.59286, 12.416084], [0.733886, 8.02076, 11.767166], [2.193996, 1.669873, 10.952673], [0.733886, 4.097225, 10.367754], [2.177583, 6.58266, 9.702548], [0.733886, 9.02179, 8.887743], [2.189974, 2.619686, 8.169456], [0.733886, 5.079122, 7.676489], [2.182911, 7.450236, 6.991567], [0.733886, 3.125327, 5.757527], [3.573259, 8.980899, 17.793555], [5.108367, 2.693522, 18.200265], [3.64, 5.010571, 18.928368], [5.108367, 7.455498, 19.765609], [3.649609, 1.191264, 20.437127], [5.108367, 3.601314, 21.001756], [3.648252, 5.996327, 21.763896], [5.108367, 8.426041, 22.46676], [3.650649, 1.269263, 0.386852], [5.108367, 3.692921, 1.060913], [3.646432, 6.099096, 1.80876], [5.108367, 8.523033, 2.436972], [3.649171, 2.237499, 3.076053], [5.108367, 4.693267, 3.881099], [3.647856, 7.040852, 4.57487], [5.108367, 0.744883, 5.139539], [5.108367, 6.49605, 17.059559], [3.62987, 2.203949, 15.735854], [5.108367, 4.575153, 15.076815], [3.634095, 7.045368, 14.530973], [5.108367, 0.797959, 13.50021], [3.61935, 3.168721, 13.001128], [5.108367, 5.612843, 12.372638], [3.621974, 8.011601, 11.683265], [5.108367, 1.713709, 10.850531], [3.639684, 4.125652, 10.32525], [5.108367, 6.59279, 9.682618], [3.640108, 9.020601, 8.847173], [5.108367, 2.615185, 8.131179], [3.649295, 5.091102, 7.652969], [5.108367, 7.453238, 6.984632], [3.643918, 3.129716, 5.748483], [6.643474, 8.980899, 17.793555], [8.041575, 2.706429, 18.17707], [6.576733, 5.010571, 18.928368], [8.035114, 7.442996, 19.753731], [6.567124, 1.191264, 20.437127], [8.03064, 3.596133, 20.984242], [6.568481, 5.996327, 21.763896], [8.02865, 8.430576, 22.450636], [6.566084, 1.269263, 0.386852], [8.02674, 3.685115, 1.054188], [6.570301, 6.099096, 1.80876], [8.026804, 8.528016, 2.426517], [6.567562, 2.237499, 3.076053], [8.028359, 4.689977, 3.87825], [6.568877, 7.040852, 4.57487], [8.024866, 0.740296, 5.139357], [8.029359, 6.581652, 17.004418], [6.586863, 2.203949, 15.735854], [8.031787, 4.579602, 15.123595], [6.582638, 7.045368, 14.530973], [8.027311, 0.656631, 13.814131], [6.597383, 3.168721, 13.001128], [8.033681, 5.59286, 12.416084], [6.594759, 8.011601, 11.683265], [8.022737, 1.669873, 10.952673], [6.577049, 4.125652, 10.32525], [8.03915, 6.58266, 9.702548], [6.576625, 9.020601, 8.847173], [8.026759, 2.619686, 8.169456], [6.567438, 5.091102, 7.652969], [8.033822, 7.450236, 6.991567], [6.572815, 3.129716, 5.748483], [5.108367, 8.769457, 15.832917]]}, "relaxed_by_dft_angstrom": {"symbols": ["Au", "Au", "Au", "Au", "Au", "Au", "Au", "Au", "Au", "Au", "Au", "Au", "Au", "Au", "Au", "Au", "Au", "Au", "Au", "Au", "Au", "Au", "Au", "Au", "Au", "Au", "Au", "Au", "Au", "Au", "Au", "Au", "Au", "Au", "Au", "Au", "Au", "Au", "Au", "Au", "Au", "Au", "Au", "Au", "Au", "Au", "Au", "Au", "Au", "Au", "Au", "Au", "Au", "Au", "Au", "Au", "Au", "Au", "Au", "Au", "Au", "Au", "Au", "Au", "Au", "Au", "Au", "Au", "Au", "Au", "Au", "Au", "Au", "Au", "Au", "Au", "Au", "Au", "Au", "Au", "Au", "Au", "Au", "Au", "Au", "Au", "Au", "Au", "Au", "Au", "Au", "Au", "Au", "Au", "Au", "Au", "Al"], "cell": [[8.748961, 0.0, 0.0], [0.0, 8.748961, 0.0], [0.0, 0.874896, 22.723757]], "positions": [[0.733886, 8.973114, 17.679902], [2.172505, 2.715828, 18.193492], [0.733886, 5.047179, 18.915449], [2.181256, 7.44493, 19.756706], [0.733886, 1.168472, 20.385598], [2.18635, 3.593033, 20.991687], [0.733886, 5.991339, 21.768862], [2.188056, 8.42776, 22.457993], [0.733886, 1.266497, 0.359649], [2.190797, 3.690585, 1.059343], [0.733886, 6.100759, 1.809449], [2.19009, 8.531616, 2.423271], [0.733886, 2.235155, 3.069022], [2.188418, 4.689914, 3.884156], [0.733886, 7.041604, 4.566307], [2.193219, 0.736682, 5.134615], [2.190965, 6.584428, 16.999208], [0.733886, 2.206675, 15.753119], [2.185157, 4.587392, 15.098698], [0.733886, 7.064401, 14.573724], [2.190099, 0.664657, 13.812356], [0.733886, 3.078416, 13.030892], [2.181068, 5.589853, 12.38944], [0.733886, 8.025615, 11.761313], [2.19513, 1.667244, 10.943734], [0.733886, 4.091144, 10.350978], [2.179124, 6.583719, 9.694397], [0.733886, 9.021003, 8.886585], [2.18855, 2.617724, 8.161053], [0.733886, 5.079222, 7.663513], [2.182685, 7.453914, 6.988745], [0.733886, 3.112615, 5.754181], [3.569503, 8.994766, 17.813663], [5.108367, 2.711077, 18.205324], [3.638842, 5.019278, 18.940892], [5.108367, 7.456303, 19.760774], [3.649429, 1.184097, 20.454558], [5.108367, 3.596447, 21.005179], [3.648591, 5.996334, 21.767668], [5.108367, 8.422129, 22.473505], [3.65092, 1.275832, 0.391407], [5.108367, 3.699332, 1.063283], [3.647307, 6.101437, 1.815505], [5.108367, 8.529426, 2.432439], [3.649787, 2.242001, 3.077841], [5.108367, 4.69196, 3.886702], [3.648274, 7.040693, 4.572815], [5.108367, 0.743189, 5.136105], [5.108367, 6.481121, 17.049951], [3.625448, 2.204522, 15.753363], [5.108367, 4.567059, 15.059574], [3.629715, 7.035726, 14.518522], [5.108367, 0.793029, 13.522347], [3.619234, 3.153425, 12.99879], [5.108367, 5.597036, 12.355571], [3.626927, 8.008545, 11.689704], [5.108367, 1.700742, 10.854675], [3.641632, 4.112659, 10.314123], [5.108367, 6.590178, 9.677731], [3.644031, 9.020959, 8.845566], [5.108367, 2.616604, 8.12887], [3.648204, 5.092473, 7.647681], [5.108367, 7.454837, 6.981185], [3.643752, 3.123678, 5.749225], [6.647231, 8.994766, 17.813663], [8.044228, 2.715828, 18.193492], [6.577891, 5.019278, 18.940892], [8.035478, 7.44493, 19.756706], [6.567304, 1.184097, 20.454558], [8.030384, 3.593033, 20.991687], [6.568142, 5.996334, 21.767668], [8.028677, 8.42776, 22.457993], [6.565813, 1.275832, 0.391407], [8.025936, 3.690585, 1.059343], [6.569426, 6.101437, 1.815505], [8.026643, 8.531616, 2.423271], [6.566946, 2.242001, 3.077841], [8.028316, 4.689914, 3.884156], [6.568459, 7.040693, 4.572815], [8.023515, 0.736682, 5.134615], [8.025768, 6.584428, 16.999208], [6.591286, 2.204522, 15.753363], [8.031577, 4.587392, 15.098698], [6.587018, 7.035726, 14.518522], [8.026634, 0.664657, 13.812356], [6.597499, 3.153425, 12.99879], [8.035665, 5.589853, 12.38944], [6.589806, 8.008545, 11.689704], [8.021603, 1.667244, 10.943734], [6.575101, 4.112659, 10.314123], [8.03761, 6.583719, 9.694397], [6.572702, 9.020959, 8.845566], [8.028183, 2.617724, 8.161053], [6.568529, 5.092473, 7.647681], [8.034048, 7.453914, 6.988745], [6.572981, 3.123678, 5.749225], [5.108367, 8.753173, 15.842407]]}}, {"cell": "Σ9(221) tilt boundary with one Al", "site": "in place of one Au, 0.1 Å from site 3, with like sites only 2.92 Å apart, 10 neighbours at 2.57–2.97 Å and the next at 3.83", "energy_from_the_grain_eV": -0.063, "k_mesh": [4, 4, 2], "energy_eV": -1251071.378145455, "stress_GPa": [[2.1614, -0.0, -0.0], [-0.0, 1.2222, 0.1236], [-0.0, 0.1236, 0.3105]], "total_site_moment_bohr_magnetons": 0.0, "start_made_by": "relaxation in the learned potential PET-OMat", "start_angstrom": {"symbols": ["Au", "Au", "Au", "Au", "Au", "Au", "Au", "Au", "Au", "Au", "Au", "Au", "Au", "Au", "Au", "Au", "Au", "Au", "Au", "Au", "Au", "Au", "Au", "Au", "Au", "Au", "Au", "Au", "Au", "Au", "Au", "Au", "Au", "Au", "Au", "Au", "Au", "Au", "Au", "Au", "Au", "Au", "Au", "Au", "Au", "Au", "Au", "Au", "Au", "Au", "Au", "Au", "Au", "Au", "Au", "Au", "Au", "Au", "Au", "Au", "Au", "Au", "Au", "Au", "Au", "Au", "Au", "Au", "Au", "Au", "Au", "Au", "Au", "Au", "Au", "Au", "Au", "Au", "Au", "Au", "Au", "Au", "Al", "Au", "Au", "Au", "Au", "Au", "Au", "Au", "Au", "Au", "Au", "Au", "Au", "Au"], "cell": [[8.748961, 0.0, 0.0], [0.0, 8.748961, 0.0], [0.0, 0.874896, 22.723757]], "positions": [[0.704361, 8.875755, 17.507926], [2.194286, 2.577251, 18.204947], [0.740841, 4.931002, 18.913089], [2.189892, 7.432766, 19.681784], [0.730902, 1.093555, 20.316024], [2.187784, 3.546741, 20.986096], [0.726171, 5.984718, 21.704922], [2.191176, 8.412889, 22.405182], [0.733991, 1.232283, 0.341992], [2.188866, 3.686027, 1.028354], [0.732207, 6.105947, 1.776332], [2.193347, 8.531279, 2.407405], [0.733639, 2.253268, 3.062242], [2.19213, 4.709818, 3.863908], [0.733733, 7.06365, 4.57371], [2.191974, 0.769449, 5.126931], [2.199874, 6.518809, 17.03221], [0.70331, 2.353844, 15.784358], [2.146786, 4.641728, 15.054582], [0.725959, 7.093582, 14.629866], [2.184618, 0.712138, 13.894614], [0.726749, 3.132928, 13.053057], [2.206121, 5.654057, 12.399377], [0.727775, 8.071424, 11.81972], [2.186271, 1.700404, 10.973174], [0.728275, 4.153048, 10.377319], [2.190304, 6.652481, 9.73634], [0.730427, 9.059464, 8.904828], [2.191854, 2.658463, 8.183809], [0.731578, 5.127838, 7.69842], [2.188902, 7.494468, 7.006452], [0.734475, 3.164839, 5.765507], [3.650677, 8.925491, 17.565559], [5.107067, 2.577251, 18.204947], [3.650677, 4.955148, 18.91429], [5.111462, 7.432766, 19.681784], [3.650677, 1.125637, 20.335218], [5.113569, 3.546741, 20.986096], [3.650677, 5.9805, 21.720366], [5.110177, 8.412889, 22.405182], [3.650677, 1.24581, 0.343336], [5.112488, 3.686027, 1.028354], [3.650677, 6.105601, 1.779897], [5.108006, 8.531279, 2.407405], [3.650677, 2.254001, 3.063048], [5.109224, 4.709818, 3.863908], [3.650677, 7.061604, 4.578006], [5.109379, 0.769449, 5.126931], [5.101479, 6.518809, 17.03221], [3.650677, 2.291502, 15.759347], [5.154568, 4.641728, 15.054582], [3.650677, 7.117043, 14.616829], [5.116735, 0.712138, 13.894614], [3.650677, 3.120501, 13.029252], [5.095232, 5.654057, 12.399377], [3.650677, 8.092672, 11.80834], [5.115082, 1.700404, 10.973174], [3.650677, 4.137344, 10.364474], [5.111049, 6.652481, 9.73634], [3.650677, 9.060668, 8.895961], [5.109499, 2.658463, 8.183809], [3.650677, 5.129796, 7.691731], [5.112452, 7.494468, 7.006452], [3.650677, 3.162547, 5.76523], [6.596993, 8.875755, 17.507926], [8.025157, 2.549427, 18.238485], [6.560512, 4.931002, 18.913089], [8.025157, 7.39043, 19.589839], [6.570451, 1.093555, 20.316024], [8.025157, 3.53155, 20.99485], [6.575182, 5.984718, 21.704922], [8.025157, 8.404646, 22.387684], [6.567362, 1.232283, 0.341992], [8.025157, 3.683457, 1.02566], [6.569146, 6.105947, 1.776332], [8.025157, 8.530479, 2.408033], [6.567714, 2.253268, 3.062242], [8.025157, 4.709875, 3.863235], [6.56762, 7.06365, 4.57371], [8.025157, 0.771288, 5.129858], [8.025157, 6.2242, 16.888559], [6.598044, 2.353844, 15.784358], [8.025157, 4.536121, 14.933957], [6.575394, 7.093582, 14.629866], [8.025157, 0.687871, 13.912129], [6.574604, 3.132928, 13.053057], [8.025157, 5.612063, 12.513955], [6.573579, 8.071424, 11.81972], [8.025157, 1.702056, 10.983351], [6.573078, 4.153048, 10.377319], [8.025157, 6.6409, 9.765408], [6.570927, 9.059464, 8.904828], [8.025157, 2.655992, 8.183945], [6.569775, 5.127838, 7.69842], [8.025157, 7.493638, 7.008859], [6.566878, 3.164839, 5.765507]]}, "relaxed_by_dft_angstrom": {"symbols": ["Au", "Au", "Au", "Au", "Au", "Au", "Au", "Au", "Au", "Au", "Au", "Au", "Au", "Au", "Au", "Au", "Au", "Au", "Au", "Au", "Au", "Au", "Au", "Au", "Au", "Au", "Au", "Au", "Au", "Au", "Au", "Au", "Au", "Au", "Au", "Au", "Au", "Au", "Au", "Au", "Au", "Au", "Au", "Au", "Au", "Au", "Au", "Au", "Au", "Au", "Au", "Au", "Au", "Au", "Au", "Au", "Au", "Au", "Au", "Au", "Au", "Au", "Au", "Au", "Au", "Au", "Au", "Au", "Au", "Au", "Au", "Au", "Au", "Au", "Au", "Au", "Au", "Au", "Au", "Au", "Au", "Au", "Al", "Au", "Au", "Au", "Au", "Au", "Au", "Au", "Au", "Au", "Au", "Au", "Au", "Au"], "cell": [[8.748961, 0.0, 0.0], [0.0, 8.748961, 0.0], [0.0, 0.874896, 22.723757]], "positions": [[0.703859, 8.883192, 17.52663], [2.194037, 2.569769, 18.218059], [0.737636, 4.940072, 18.905403], [2.190838, 7.426306, 19.684088], [0.733185, 1.092853, 20.334735], [2.189368, 3.54515, 20.983101], [0.729401, 5.981251, 21.707145], [2.191243, 8.403112, 22.412299], [0.734861, 1.238909, 0.34173], [2.190649, 3.68828, 1.026686], [0.733106, 6.103157, 1.783086], [2.192961, 8.530497, 2.402705], [0.733586, 2.254122, 3.057236], [2.192606, 4.705912, 3.867502], [0.733662, 7.058543, 4.573406], [2.191461, 0.763988, 5.117658], [2.197755, 6.518469, 17.02892], [0.704434, 2.354296, 15.792626], [2.155542, 4.647078, 15.041026], [0.733837, 7.107738, 14.627338], [2.184035, 0.720974, 13.88609], [0.723604, 3.143244, 13.057914], [2.20742, 5.653006, 12.384214], [0.728632, 8.069149, 11.814627], [2.18338, 1.703814, 10.972408], [0.728223, 4.151382, 10.375151], [2.190905, 6.650278, 9.726069], [0.729654, 9.056666, 8.907516], [2.191917, 2.655333, 8.179155], [0.731417, 5.124937, 7.69375], [2.188206, 7.498787, 7.002812], [0.733636, 3.154378, 5.763977], [3.650677, 8.921087, 17.577722], [5.107316, 2.569769, 18.218059], [3.650677, 4.943381, 18.902457], [5.110516, 7.426306, 19.684088], [3.650677, 1.114448, 20.353995], [5.111986, 3.54515, 20.983101], [3.650677, 5.973057, 21.716907], [5.11011, 8.403112, 22.412299], [3.650677, 1.246195, 0.347244], [5.110705, 3.68828, 1.026686], [3.650677, 6.103173, 1.787164], [5.108392, 8.530497, 2.402705], [3.650677, 2.253823, 3.06025], [5.108747, 4.705912, 3.867502], [3.650677, 7.057407, 4.579052], [5.109892, 0.763988, 5.117658], [5.103599, 6.518469, 17.02892], [3.650677, 2.287241, 15.771308], [5.145811, 4.647078, 15.041026], [3.650677, 7.129009, 14.612442], [5.117318, 0.720974, 13.88609], [3.650677, 3.118329, 13.026249], [5.093933, 5.653006, 12.384214], [3.650677, 8.092605, 11.801962], [5.117974, 1.703814, 10.972408], [3.650677, 4.134397, 10.354294], [5.110448, 6.650278, 9.726069], [3.650677, 9.060832, 8.89719], [5.109436, 2.655333, 8.179155], [3.650677, 5.129566, 7.681984], [5.113148, 7.498787, 7.002812], [3.650677, 3.152072, 5.763388], [6.597495, 8.883192, 17.52663], [8.025157, 2.555973, 18.252091], [6.563717, 4.940072, 18.905403], [8.025157, 7.393928, 19.602082], [6.568168, 1.092853, 20.334735], [8.025157, 3.539767, 20.98889], [6.571953, 5.981251, 21.707145], [8.025157, 8.398168, 22.392904], [6.566493, 1.238909, 0.34173], [8.025157, 3.687555, 1.022629], [6.568248, 6.103157, 1.783086], [8.025157, 8.530802, 2.397933], [6.567767, 2.254122, 3.057236], [8.025157, 4.705618, 3.865651], [6.567692, 7.058543, 4.573406], [8.025157, 0.76321, 5.117869], [8.025157, 6.259808, 16.884921], [6.596919, 2.354296, 15.792626], [8.025157, 4.538164, 14.970426], [6.567517, 7.107738, 14.627338], [8.025157, 0.695044, 13.900054], [6.577749, 3.143244, 13.057914], [8.025157, 5.618706, 12.528735], [6.572721, 8.069149, 11.814627], [8.025157, 1.707113, 10.984361], [6.573131, 4.151382, 10.375151], [8.025157, 6.63342, 9.766148], [6.5717, 9.056666, 8.907516], [8.025157, 2.653127, 8.182221], [6.569936, 5.124937, 7.69375], [8.025157, 7.495375, 7.007001], [6.567718, 3.154378, 5.763977]]}}, {"cell": "clean Σ11(113) tilt boundary", "k_mesh": [4, 4, 2], "energy_eV": -1263695.1050534805, "stress_GPa": [[1.6013, 0.0228, -0.0602], [0.0228, 1.009, -0.0839], [-0.0602, -0.0839, 0.1366]], "total_site_moment_bohr_magnetons": 0.0, "start_made_by": "relaxation in the learned potential PET-OMat", "start_angstrom": {"symbols": ["Au", "Au", "Au", "Au", "Au", "Au", "Au", "Au", "Au", "Au", "Au", "Au", "Au", "Au", "Au", "Au", "Au", "Au", "Au", "Au", "Au", "Au", "Au", "Au", "Au", "Au", "Au", "Au", "Au", "Au", "Au", "Au", "Au", "Au", "Au", "Au", "Au", "Au", "Au", "Au", "Au", "Au", "Au", "Au", "Au", "Au", "Au", "Au", "Au", "Au", "Au", "Au", "Au", "Au", "Au", "Au", "Au", "Au", "Au", "Au", "Au", "Au", "Au", "Au", "Au", "Au", "Au", "Au", "Au", "Au", "Au", "Au", "Au", "Au", "Au", "Au", "Au", "Au", "Au", "Au", "Au", "Au", "Au", "Au", "Au", "Au", "Au", "Au", "Au", "Au", "Au", "Au", "Au", "Au", "Au", "Au"], "cell": [[8.748961, 0.0, -0.0], [0.0, 9.672341, 0.0], [-1.45816, 0.322411, 20.203903]], "positions": [[1.474496, 0.889188, 15.903014], [1.472455, 3.501271, 17.052538], [0.012107, 1.27836, 18.371809], [0.009896, 3.880504, 19.562474], [2.925532, 1.340649, 0.649553], [2.923322, 3.942793, 1.840217], [1.462973, 1.719882, 3.159488], [1.460933, 4.331966, 4.309012], [0.013176, 3.117841, 14.535569], [1.46879, 0.89803, 13.159774], [1.469209, 3.515287, 12.022887], [0.009664, 1.307419, 10.686783], [2.925765, 3.913735, 9.525243], [1.46622, 1.705866, 8.18914], [1.466639, 4.323123, 7.052253], [2.922253, 2.103312, 5.676458], [2.932656, 5.725358, 15.903014], [2.930615, 8.337442, 17.052538], [1.470267, 6.114531, 18.371809], [1.468057, 8.716675, 19.562474], [4.383692, 6.17682, 0.649553], [4.381482, 8.778964, 1.840217], [2.921134, 6.556053, 3.159488], [2.919093, 9.168136, 4.309012], [1.471336, 7.954012, 14.535569], [2.92695, 5.734201, 13.159774], [2.927369, 8.351458, 12.022887], [1.467824, 6.143589, 10.686783], [4.383925, 8.749905, 9.525243], [2.92438, 6.542037, 8.18914], [2.924799, 9.159294, 7.052253], [4.380413, 6.939483, 5.676458], [4.390816, 0.889188, 15.903014], [4.388776, 3.501271, 17.052538], [2.928428, 1.27836, 18.371809], [2.926217, 3.880504, 19.562474], [5.841853, 1.340649, 0.649553], [5.839642, 3.942793, 1.840217], [4.379294, 1.719882, 3.159488], [4.377253, 4.331966, 4.309012], [2.929496, 3.117841, 14.535569], [4.38511, 0.89803, 13.159774], [4.385529, 3.515287, 12.022887], [2.925984, 1.307419, 10.686783], [5.842086, 3.913735, 9.525243], [4.382541, 1.705866, 8.18914], [4.382959, 4.323123, 7.052253], [5.838574, 2.103312, 5.676458], [5.848977, 5.725358, 15.903014], [5.846936, 8.337442, 17.052538], [4.386588, 6.114531, 18.371809], [4.384377, 8.716675, 19.562474], [7.300013, 6.17682, 0.649553], [7.297802, 8.778964, 1.840217], [5.837454, 6.556053, 3.159488], [5.835413, 9.168136, 4.309012], [4.387656, 7.954012, 14.535569], [5.84327, 5.734201, 13.159774], [5.843689, 8.351458, 12.022887], [4.384144, 6.143589, 10.686783], [7.300246, 8.749905, 9.525243], [5.840701, 6.542037, 8.18914], [5.84112, 9.159294, 7.052253], [7.296734, 6.939483, 5.676458], [7.307137, 0.889188, 15.903014], [7.305096, 3.501271, 17.052538], [5.844748, 1.27836, 18.371809], [5.842537, 3.880504, 19.562474], [0.009212, 1.340649, 0.649553], [0.007001, 3.942793, 1.840217], [7.295614, 1.719882, 3.159488], [7.293574, 4.331966, 4.309012], [5.845817, 3.117841, 14.535569], [7.301431, 0.89803, 13.159774], [7.30185, 3.515287, 12.022887], [5.842305, 1.307419, 10.686783], [0.009445, 3.913735, 9.525243], [7.298861, 1.705866, 8.18914], [7.29928, 4.323123, 7.052253], [0.005933, 2.103312, 5.676458], [0.016336, 5.725358, 15.903014], [0.014295, 8.337442, 17.052538], [7.302908, 6.114531, 18.371809], [7.300698, 8.716675, 19.562474], [1.467372, 6.17682, 0.649553], [1.465161, 8.778964, 1.840217], [0.004813, 6.556053, 3.159488], [0.002772, 9.168136, 4.309012], [7.303977, 7.954012, 14.535569], [0.010629, 5.734201, 13.159774], [0.011048, 8.351458, 12.022887], [7.300465, 6.143589, 10.686783], [1.467605, 8.749905, 9.525243], [0.00806, 6.542037, 8.18914], [0.008479, 9.159294, 7.052253], [1.464093, 6.939483, 5.676458]]}, "relaxed_by_dft_angstrom": {"symbols": ["Au", "Au", "Au", "Au", "Au", "Au", "Au", "Au", "Au", "Au", "Au", "Au", "Au", "Au", "Au", "Au", "Au", "Au", "Au", "Au", "Au", "Au", "Au", "Au", "Au", "Au", "Au", "Au", "Au", "Au", "Au", "Au", "Au", "Au", "Au", "Au", "Au", "Au", "Au", "Au", "Au", "Au", "Au", "Au", "Au", "Au", "Au", "Au", "Au", "Au", "Au", "Au", "Au", "Au", "Au", "Au", "Au", "Au", "Au", "Au", "Au", "Au", "Au", "Au", "Au", "Au", "Au", "Au", "Au", "Au", "Au", "Au", "Au", "Au", "Au", "Au", "Au", "Au", "Au", "Au", "Au", "Au", "Au", "Au", "Au", "Au", "Au", "Au", "Au", "Au", "Au", "Au", "Au", "Au", "Au", "Au"], "cell": [[8.748961, 0.0, 0.0], [0.0, 9.672341, 0.0], [-1.45816, 0.322411, 20.203903]], "positions": [[1.462733, 0.82337, 15.901835], [1.465332, 3.448402, 17.048125], [0.008065, 1.247848, 18.374719], [0.009498, 3.867455, 19.557189], [2.92593, 1.353698, 0.654838], [2.927363, 3.973306, 1.837307], [1.470097, 1.772751, 3.163901], [1.472696, 4.397784, 4.310191], [0.010022, 3.039723, 14.536268], [1.473554, 0.843399, 13.15572], [1.470501, 3.47619, 12.028495], [0.010741, 1.298794, 10.679949], [2.924688, 3.92236, 9.532078], [1.464928, 1.744964, 8.183531], [1.461875, 4.377754, 7.056307], [2.925407, 2.181431, 5.675758], [2.920893, 5.65954, 15.901835], [2.923492, 8.284573, 17.048125], [1.466226, 6.084018, 18.374719], [1.467659, 8.703626, 19.557189], [4.384091, 6.189869, 0.654838], [4.385524, 8.809476, 1.837307], [2.928257, 6.608922, 3.163901], [2.930856, 9.233954, 4.310191], [1.468182, 7.875893, 14.536268], [2.931714, 5.67957, 13.15572], [2.928662, 8.31236, 12.028495], [1.468901, 6.134964, 10.679949], [4.382848, 8.75853, 9.532078], [2.923088, 6.581134, 8.183531], [2.920035, 9.213925, 7.056307], [4.383567, 7.017601, 5.675758], [4.379053, 0.82337, 15.901835], [4.381652, 3.448402, 17.048125], [2.924386, 1.247848, 18.374719], [2.925819, 3.867455, 19.557189], [5.842251, 1.353698, 0.654838], [5.843684, 3.973306, 1.837307], [4.386417, 1.772751, 3.163901], [4.389017, 4.397784, 4.310191], [2.926343, 3.039723, 14.536268], [4.389874, 0.843399, 13.15572], [4.386822, 3.47619, 12.028495], [2.927061, 1.298794, 10.679949], [5.841008, 3.92236, 9.532078], [4.381248, 1.744964, 8.183531], [4.378195, 4.377754, 7.056307], [5.841727, 2.181431, 5.675758], [5.837213, 5.65954, 15.901835], [5.839812, 8.284573, 17.048125], [4.382546, 6.084018, 18.374719], [4.383979, 8.703626, 19.557189], [7.300411, 6.189869, 0.654838], [7.301844, 8.809476, 1.837307], [5.844578, 6.608922, 3.163901], [5.847177, 9.233954, 4.310191], [4.384503, 7.875893, 14.536268], [5.848035, 5.67957, 13.15572], [5.844982, 8.31236, 12.028495], [4.385221, 6.134964, 10.679949], [7.299168, 8.75853, 9.532078], [5.839408, 6.581134, 8.183531], [5.836355, 9.213925, 7.056307], [7.299887, 7.017601, 5.675758], [7.295373, 0.82337, 15.901835], [7.297973, 3.448402, 17.048125], [5.840706, 1.247848, 18.374719], [5.842139, 3.867455, 19.557189], [0.00961, 1.353698, 0.654838], [0.011043, 3.973306, 1.837307], [7.302738, 1.772751, 3.163901], [7.305337, 4.397784, 4.310191], [5.842663, 3.039723, 14.536268], [7.306195, 0.843399, 13.15572], [7.303142, 3.47619, 12.028495], [5.843382, 1.298794, 10.679949], [0.008368, 3.92236, 9.532078], [7.297568, 1.744964, 8.183531], [7.294516, 4.377754, 7.056307], [0.009086, 2.181431, 5.675758], [0.004572, 5.65954, 15.901835], [0.007172, 8.284573, 17.048125], [7.298866, 6.084018, 18.374719], [7.300299, 8.703626, 19.557189], [1.46777, 6.189869, 0.654838], [1.469203, 8.809476, 1.837307], [0.011937, 6.608922, 3.163901], [0.014536, 9.233954, 4.310191], [7.300823, 7.875893, 14.536268], [0.015394, 5.67957, 13.15572], [0.012341, 8.31236, 12.028495], [7.301542, 6.134964, 10.679949], [1.466528, 8.75853, 9.532078], [0.006767, 6.581134, 8.183531], [0.003715, 9.213925, 7.056307], [1.467247, 7.017601, 5.675758]]}}, {"cell": "Σ11(113) tilt boundary with one Al", "site": "in place of one Au, 0.1 Å from site 1, with like sites only 2.75 Å apart, 11 neighbours at 2.58–3.04 Å and the next at 3.96", "energy_from_the_grain_eV": -0.114, "k_mesh": [4, 4, 2], "energy_eV": -1251072.8845940975, "stress_GPa": [[1.8588, 0.0254, -0.0373], [0.0254, 1.263, -0.0204], [-0.0373, -0.0204, 0.3637]], "total_site_moment_bohr_magnetons": 0.0, "start_made_by": "relaxation in the learned potential PET-OMat", "start_angstrom": {"symbols": ["Au", "Au", "Au", "Au", "Au", "Au", "Au", "Au", "Au", "Au", "Au", "Au", "Au", "Au", "Au", "Au", "Au", "Au", "Au", "Au", "Au", "Au", "Au", "Au", "Au", "Au", "Au", "Au", "Au", "Au", "Au", "Au", "Au", "Au", "Au", "Au", "Au", "Au", "Au", "Au", "Au", "Au", "Au", "Au", "Au", "Au", "Al", "Au", "Au", "Au", "Au", "Au", "Au", "Au", "Au", "Au", "Au", "Au", "Au", "Au", "Au", "Au", "Au", "Au", "Au", "Au", "Au", "Au", "Au", "Au", "Au", "Au", "Au", "Au", "Au", "Au", "Au", "Au", "Au", "Au", "Au", "Au", "Au", "Au", "Au", "Au", "Au", "Au", "Au", "Au", "Au", "Au", "Au", "Au", "Au", "Au"], "cell": [[8.748961, 0.0, 0.0], [0.0, 9.672341, 0.0], [-1.45816, 0.322411, 20.203903]], "positions": [[1.461773, 0.813677, 15.903241], [1.463091, 3.443354, 17.057505], [0.008481, 1.253219, 18.377729], [0.01325, 3.880404, 19.566815], [2.926628, 1.383995, 0.663652], [2.951943, 4.004476, 1.893926], [1.473022, 1.811888, 3.16567], [1.459701, 4.442471, 4.300426], [0.009327, 3.022443, 14.537956], [1.473249, 0.825833, 13.154084], [1.478349, 3.456801, 12.020744], [0.013965, 1.282803, 10.688876], [2.940139, 3.919035, 9.49373], [1.453002, 1.713739, 8.195356], [1.533583, 4.360029, 7.034944], [2.91622, 2.187119, 5.690956], [2.915877, 5.647693, 15.905634], [2.922031, 8.278646, 17.051541], [1.46597, 6.086671, 18.381082], [1.470088, 8.71665, 19.561538], [4.382949, 6.206753, 0.667713], [4.38614, 8.841928, 1.842511], [2.94596, 6.622703, 3.179443], [2.933692, 9.269117, 4.308651], [1.466194, 7.860495, 14.537584], [2.93141, 5.662042, 13.156946], [2.928871, 8.29754, 12.025947], [1.473272, 6.106299, 10.670626], [4.386168, 8.746961, 9.522864], [2.951696, 6.535055, 8.141569], [2.932141, 9.224357, 7.071846], [4.386601, 7.06715, 5.68458], [4.377178, 0.813512, 15.903078], [4.378199, 3.442952, 17.057408], [2.924427, 1.256016, 18.380491], [2.925403, 3.881507, 19.581026], [5.840591, 1.384498, 0.663755], [5.818345, 4.005575, 1.89262], [4.387565, 1.84061, 3.180734], [4.385546, 4.433327, 4.617082], [2.925054, 3.02625, 14.537796], [4.38915, 0.827493, 13.154865], [4.389249, 3.459579, 12.018102], [2.937613, 1.283554, 10.668308], [5.835922, 3.919668, 9.495024], [4.385455, 1.840703, 8.136376], [4.387294, 4.412276, 7.196606], [5.853119, 2.197179, 5.691316], [5.83148, 5.648811, 15.905366], [5.838034, 8.277323, 17.053563], [4.379819, 6.085996, 18.382149], [4.382374, 8.717141, 19.5614], [7.290078, 6.205685, 0.662789], [7.297109, 8.841761, 1.836686], [5.82849, 6.625648, 3.178501], [5.845211, 9.273385, 4.308861], [4.382719, 7.860483, 14.536569], [5.85523, 5.662083, 13.156235], [5.847963, 8.29803, 12.025016], [4.389295, 6.130156, 10.696312], [7.302145, 8.724605, 9.53259], [5.820464, 6.537183, 8.141872], [5.832525, 9.227783, 7.070791], [7.31575, 7.056996, 5.658231], [7.292586, 0.811842, 15.903075], [7.293776, 3.441652, 17.045425], [5.839839, 1.253341, 18.377943], [5.838276, 3.880631, 19.567349], [0.009077, 1.377453, 0.654788], [0.011225, 4.004859, 1.830663], [7.302593, 1.814051, 3.165439], [7.314217, 4.444845, 4.300238], [5.837497, 3.025175, 14.532705], [7.306226, 0.826608, 13.153731], [7.302911, 3.457796, 12.020573], [5.839598, 1.284188, 10.668566], [0.01412, 3.901103, 9.512594], [7.318274, 1.715406, 8.194333], [7.236361, 4.363395, 7.035995], [0.010907, 2.218, 5.681822], [-0.001656, 5.648551, 15.90482], [0.005419, 8.278106, 17.052492], [7.298035, 6.083964, 18.383603], [7.301279, 8.712278, 19.563012], [1.476246, 6.204738, 0.663896], [1.474844, 8.840799, 1.836597], [0.012616, 6.662853, 3.142312], [0.015456, 9.286529, 4.310038], [7.298655, 7.861195, 14.537305], [0.019079, 5.655087, 13.155582], [0.013315, 8.285068, 12.026799], [7.306421, 6.106716, 10.669689], [1.4703, 8.723423, 9.533257], [0.012564, 6.539655, 8.164954], [0.00768, 9.193846, 7.060418], [1.454976, 7.053333, 5.658831]]}, "relaxed_by_dft_angstrom": {"symbols": ["Au", "Au", "Au", "Au", "Au", "Au", "Au", "Au", "Au", "Au", "Au", "Au", "Au", "Au", "Au", "Au", "Au", "Au", "Au", "Au", "Au", "Au", "Au", "Au", "Au", "Au", "Au", "Au", "Au", "Au", "Au", "Au", "Au", "Au", "Au", "Au", "Au", "Au", "Au", "Au", "Au", "Au", "Au", "Au", "Au", "Au", "Al", "Au", "Au", "Au", "Au", "Au", "Au", "Au", "Au", "Au", "Au", "Au", "Au", "Au", "Au", "Au", "Au", "Au", "Au", "Au", "Au", "Au", "Au", "Au", "Au", "Au", "Au", "Au", "Au", "Au", "Au", "Au", "Au", "Au", "Au", "Au", "Au", "Au", "Au", "Au", "Au", "Au", "Au", "Au", "Au", "Au", "Au", "Au", "Au", "Au"], "cell": [[8.748961, 0.0, 0.0], [0.0, 9.672341, 0.0], [-1.45816, 0.322411, 20.203903]], "positions": [[1.46366, 0.815389, 15.905889], [1.464179, 3.444324, 17.056351], [0.007577, 1.251824, 18.382017], [0.010611, 3.881104, 19.56857], [2.925585, 1.382042, 0.662796], [2.947092, 4.004987, 1.883641], [1.475035, 1.807285, 3.168388], [1.468067, 4.440377, 4.308635], [0.009899, 3.027499, 14.5387], [1.473504, 0.831127, 13.156432], [1.479773, 3.462781, 12.014344], [0.012788, 1.286486, 10.691214], [2.944185, 3.931126, 9.474976], [1.454692, 1.717913, 8.196201], [1.501511, 4.36155, 7.0453], [2.919508, 2.202826, 5.697091], [2.919638, 5.64894, 15.906708], [2.923067, 8.281044, 17.051153], [1.463936, 6.089556, 18.3769], [1.468315, 8.716371, 19.565517], [4.384004, 6.205747, 0.659162], [4.385339, 8.837998, 1.845924], [2.944937, 6.621731, 3.17177], [2.934334, 9.270938, 4.316573], [1.467476, 7.861563, 14.5344], [2.930606, 5.660499, 13.159244], [2.927504, 8.303109, 12.026791], [1.477576, 6.119857, 10.67418], [4.385737, 8.744115, 9.527633], [2.960928, 6.518664, 8.133779], [2.936702, 9.215458, 7.075671], [4.386784, 7.046741, 5.676734], [4.378802, 0.814419, 15.903336], [4.37946, 3.442661, 17.055187], [2.923269, 1.256688, 18.381388], [2.924293, 3.88371, 19.576246], [5.841238, 1.382091, 0.664415], [5.822176, 4.005052, 1.888131], [4.385356, 1.830942, 3.178393], [4.387946, 4.435136, 4.565499], [2.925429, 3.028799, 14.532229], [4.390503, 0.830585, 13.152703], [4.389295, 3.461148, 12.006812], [2.933828, 1.294595, 10.666144], [5.830044, 3.929803, 9.479781], [4.385384, 1.827619, 8.13836], [4.38881, 4.385713, 7.146181], [5.850989, 2.201812, 5.69803], [5.835512, 5.648013, 15.90877], [5.83799, 8.279454, 17.053907], [4.380514, 6.089325, 18.378693], [4.380492, 8.717348, 19.566128], [7.29424, 6.202771, 0.662073], [7.296396, 8.832927, 1.842905], [5.829226, 6.62114, 3.173642], [5.841559, 9.271016, 4.316705], [4.385524, 7.861907, 14.534422], [5.854694, 5.659567, 13.160313], [5.849379, 8.302134, 12.026927], [4.388354, 6.1322, 10.704574], [7.29592, 8.733192, 9.530889], [5.812289, 6.521841, 8.13811], [5.830753, 9.215929, 7.075968], [7.314645, 7.057088, 5.664759], [7.293353, 0.813139, 15.907977], [7.295951, 3.440446, 17.055406], [5.837764, 1.251976, 18.382388], [5.836204, 3.881156, 19.570299], [0.00892, 1.371572, 0.659444], [0.010971, 3.99462, 1.837099], [7.29713, 1.806733, 3.169339], [7.313722, 4.439205, 4.309955], [5.841491, 3.02715, 14.534052], [7.306976, 0.830306, 13.1584], [7.29739, 3.461606, 12.017159], [5.840156, 1.291405, 10.667546], [0.011754, 3.913345, 9.530092], [7.315259, 1.71793, 8.197783], [7.261816, 4.362509, 7.0463], [0.010886, 2.201228, 5.680054], [0.000186, 5.649296, 15.905103], [0.006916, 8.280509, 17.051619], [7.297426, 6.086859, 18.382252], [7.298843, 8.71116, 19.566362], [1.472779, 6.203685, 0.661489], [1.474641, 8.833387, 1.842489], [0.012043, 6.648441, 3.151877], [0.013675, 9.279172, 4.309583], [7.301268, 7.860921, 14.536485], [0.019246, 5.65724, 13.153906], [0.013913, 8.295017, 12.023692], [7.299744, 6.118347, 10.67664], [1.477837, 8.733966, 9.529677], [0.011572, 6.560046, 8.180634], [0.009193, 9.198382, 7.063074], [1.458404, 7.057248, 5.663566]]}}, {"cell": "Σ11(113) tilt boundary with one Al", "site": "in place of one Au, 0.0 Å from site 2, with like sites only 2.92 Å apart, 12 neighbours at 2.74–2.99 Å and the next at 4.13", "energy_from_the_grain_eV": -0.03, "k_mesh": [4, 4, 2], "energy_eV": -1251072.8006289646, "stress_GPa": [[1.8807, 0.0292, -0.0347], [0.0292, 1.2028, -0.0535], [-0.0347, -0.0535, 0.3965]], "total_site_moment_bohr_magnetons": 0.0, "start_made_by": "relaxation in the learned potential PET-OMat", "start_angstrom": {"symbols": ["Au", "Au", "Au", "Au", "Au", "Au", "Au", "Au", "Au", "Au", "Au", "Au", "Au", "Au", "Au", "Au", "Au", "Au", "Au", "Au", "Au", "Au", "Au", "Au", "Au", "Au", "Au", "Au", "Au", "Au", "Au", "Au", "Au", "Au", "Au", "Au", "Au", "Au", "Au", "Au", "Au", "Au", "Au", "Au", "Au", "Au", "Au", "Au", "Au", "Au", "Au", "Au", "Au", "Au", "Au", "Au", "Au", "Au", "Al", "Au", "Au", "Au", "Au", "Au", "Au", "Au", "Au", "Au", "Au", "Au", "Au", "Au", "Au", "Au", "Au", "Au", "Au", "Au", "Au", "Au", "Au", "Au", "Au", "Au", "Au", "Au", "Au", "Au", "Au", "Au", "Au", "Au", "Au", "Au", "Au", "Au"], "cell": [[8.748961, 0.0, 0.0], [0.0, 9.672341, 0.0], [-1.45816, 0.322411, 20.203903]], "positions": [[1.461885, 0.806357, 15.895583], [1.462213, 3.438974, 17.051055], [0.006196, 1.247308, 18.372605], [0.007075, 3.872778, 19.560117], [2.923679, 1.363205, 0.657101], [2.925973, 3.987804, 1.840329], [1.469644, 1.788815, 3.171891], [1.472825, 4.415929, 4.317723], [0.008847, 2.995165, 14.538398], [1.473304, 0.789742, 13.144907], [1.477142, 3.438417, 12.034524], [0.025236, 1.316541, 10.674541], [2.936339, 3.94551, 9.544812], [1.47029, 1.764941, 8.179295], [1.466755, 4.404941, 7.066511], [2.927955, 2.199141, 5.684041], [2.91456, 5.648405, 15.909949], [2.92067, 8.278942, 17.047791], [1.465603, 6.085304, 18.380024], [1.468527, 8.713252, 19.56579], [4.383327, 6.202727, 0.657687], [4.385646, 8.825214, 1.849474], [2.925951, 6.628544, 3.17299], [2.926216, 9.252993, 4.328795], [1.464918, 7.845002, 14.530032], [2.928847, 5.625832, 13.169147], [2.969642, 8.270805, 12.033208], [1.47604, 6.136912, 10.696501], [4.416003, 8.774065, 9.602159], [2.933092, 6.603677, 8.204335], [2.928207, 9.229853, 7.084514], [4.379655, 7.040704, 5.6803], [4.375571, 0.808138, 15.887963], [4.378581, 3.436994, 17.044128], [2.925596, 1.247249, 18.371815], [2.926474, 3.872619, 19.559471], [5.84112, 1.363642, 0.655798], [5.844192, 3.988788, 1.83866], [4.384964, 1.789207, 3.16882], [4.388923, 4.417651, 4.311951], [2.929187, 2.994274, 14.535804], [4.42466, 0.757602, 13.116995], [4.410178, 3.468926, 12.057017], [2.919424, 1.318604, 10.674845], [5.848151, 3.949861, 9.539071], [4.385979, 1.768332, 8.193258], [4.378256, 4.396659, 7.059499], [5.842291, 2.203832, 5.681332], [5.830001, 5.635252, 15.877724], [5.838075, 8.272177, 17.046816], [4.38447, 6.084059, 18.368751], [4.384214, 8.709022, 19.558728], [7.300465, 6.203007, 0.654227], [7.299954, 8.82571, 1.847846], [5.844903, 6.631142, 3.16612], [5.844383, 9.255069, 4.330384], [4.394391, 7.865463, 14.513898], [5.857513, 5.800588, 13.115276], [5.846641, 8.324645, 12.042714], [4.407978, 6.158303, 10.692428], [7.269103, 8.769055, 9.60181], [5.84294, 6.597355, 8.161982], [5.840448, 9.239696, 7.082337], [7.303508, 7.040725, 5.679005], [7.295844, 0.809705, 15.889455], [7.293813, 3.436744, 17.045697], [5.84017, 1.245655, 18.367781], [5.84196, 3.872471, 19.556947], [0.006805, 1.363974, 0.657401], [0.010924, 3.988786, 1.841552], [7.301857, 1.789726, 3.169749], [7.304179, 4.419216, 4.311904], [5.842283, 3.022257, 14.53078], [7.272033, 0.761271, 13.118928], [7.295326, 3.471788, 12.058942], [5.848169, 1.316156, 10.683659], [0.013956, 3.941666, 9.542643], [7.30304, 1.767773, 8.192537], [7.302609, 4.396215, 7.059284], [0.00958, 2.200243, 5.684065], [-0.006379, 5.648993, 15.911637], [0.007055, 8.279484, 17.049633], [7.294683, 6.083914, 18.370695], [7.300299, 8.710212, 19.560026], [1.467608, 6.203644, 0.658386], [1.465967, 8.825227, 1.849714], [0.014182, 6.629931, 3.171094], [0.011813, 9.254299, 4.330336], [7.284921, 7.86961, 14.51633], [0.040066, 5.62785, 13.17116], [-0.032245, 8.270995, 12.034136], [7.296504, 6.151498, 10.690344], [1.46895, 8.764847, 9.553162], [0.005562, 6.602413, 8.202873], [0.003492, 9.229172, 7.085658], [1.46646, 7.038427, 5.696933]]}, "relaxed_by_dft_angstrom": {"symbols": ["Au", "Au", "Au", "Au", "Au", "Au", "Au", "Au", "Au", "Au", "Au", "Au", "Au", "Au", "Au", "Au", "Au", "Au", "Au", "Au", "Au", "Au", "Au", "Au", "Au", "Au", "Au", "Au", "Au", "Au", "Au", "Au", "Au", "Au", "Au", "Au", "Au", "Au", "Au", "Au", "Au", "Au", "Au", "Au", "Au", "Au", "Au", "Au", "Au", "Au", "Au", "Au", "Au", "Au", "Au", "Au", "Au", "Au", "Al", "Au", "Au", "Au", "Au", "Au", "Au", "Au", "Au", "Au", "Au", "Au", "Au", "Au", "Au", "Au", "Au", "Au", "Au", "Au", "Au", "Au", "Au", "Au", "Au", "Au", "Au", "Au", "Au", "Au", "Au", "Au", "Au", "Au", "Au", "Au", "Au", "Au"], "cell": [[8.748961, 0.0, 0.0], [0.0, 9.672341, 0.0], [-1.45816, 0.322411, 20.203903]], "positions": [[1.461885, 0.806357, 15.895583], [1.462213, 3.438974, 17.051055], [0.006196, 1.247308, 18.372605], [0.007075, 3.872778, 19.560117], [2.923679, 1.363205, 0.657101], [2.925973, 3.987804, 1.840329], [1.469644, 1.788815, 3.171891], [1.472825, 4.415929, 4.317723], [0.008847, 2.995165, 14.538398], [1.473304, 0.789742, 13.144907], [1.477142, 3.438417, 12.034524], [0.025236, 1.316541, 10.674541], [2.936339, 3.94551, 9.544812], [1.47029, 1.764941, 8.179295], [1.466755, 4.404941, 7.066511], [2.927955, 2.199141, 5.684041], [2.91456, 5.648405, 15.909949], [2.92067, 8.278942, 17.047791], [1.465603, 6.085304, 18.380024], [1.468527, 8.713252, 19.56579], [4.383327, 6.202727, 0.657687], [4.385646, 8.825214, 1.849474], [2.925951, 6.628544, 3.17299], [2.926216, 9.252993, 4.328795], [1.464918, 7.845002, 14.530032], [2.928847, 5.625832, 13.169147], [2.969642, 8.270805, 12.033208], [1.47604, 6.136912, 10.696501], [4.416003, 8.774065, 9.602159], [2.933092, 6.603677, 8.204335], [2.928207, 9.229853, 7.084514], [4.379655, 7.040704, 5.6803], [4.375571, 0.808138, 15.887963], [4.378581, 3.436994, 17.044128], [2.925596, 1.247249, 18.371815], [2.926474, 3.872619, 19.559471], [5.84112, 1.363642, 0.655798], [5.844192, 3.988788, 1.83866], [4.384964, 1.789207, 3.16882], [4.388923, 4.417651, 4.311951], [2.929187, 2.994274, 14.535804], [4.42466, 0.757602, 13.116995], [4.410178, 3.468926, 12.057017], [2.919424, 1.318604, 10.674845], [5.848151, 3.949861, 9.539071], [4.385979, 1.768332, 8.193258], [4.378256, 4.396659, 7.059499], [5.842291, 2.203832, 5.681332], [5.830001, 5.635252, 15.877724], [5.838075, 8.272177, 17.046816], [4.38447, 6.084059, 18.368751], [4.384214, 8.709022, 19.558728], [7.300465, 6.203007, 0.654227], [7.299954, 8.82571, 1.847846], [5.844903, 6.631142, 3.16612], [5.844383, 9.255069, 4.330384], [4.394391, 7.865463, 14.513898], [5.857513, 5.800588, 13.115276], [5.846641, 8.324645, 12.042714], [4.407978, 6.158303, 10.692428], [7.269103, 8.769055, 9.60181], [5.84294, 6.597355, 8.161982], [5.840448, 9.239696, 7.082337], [7.303508, 7.040725, 5.679005], [7.295844, 0.809705, 15.889455], [7.293813, 3.436744, 17.045697], [5.84017, 1.245655, 18.367781], [5.84196, 3.872471, 19.556947], [0.006805, 1.363974, 0.657401], [0.010924, 3.988786, 1.841552], [7.301857, 1.789726, 3.169749], [7.304179, 4.419216, 4.311904], [5.842283, 3.022257, 14.53078], [7.272033, 0.761271, 13.118928], [7.295326, 3.471788, 12.058942], [5.848169, 1.316156, 10.683659], [0.013956, 3.941666, 9.542643], [7.30304, 1.767773, 8.192537], [7.302609, 4.396215, 7.059284], [0.00958, 2.200243, 5.684065], [-0.006379, 5.648993, 15.911637], [0.007055, 8.279484, 17.049633], [7.294683, 6.083914, 18.370695], [7.300299, 8.710212, 19.560026], [1.467608, 6.203644, 0.658386], [1.465967, 8.825227, 1.849714], [0.014182, 6.629931, 3.171094], [0.011813, 9.254299, 4.330336], [7.284921, 7.86961, 14.51633], [0.040066, 5.62785, 13.17116], [-0.032245, 8.270995, 12.034136], [7.296504, 6.151498, 10.690344], [1.46895, 8.764847, 9.553162], [0.005562, 6.602413, 8.202873], [0.003492, 9.229172, 7.085658], [1.46646, 7.038427, 5.696933]]}}, {"cell": "Σ11(113) tilt boundary with one Al", "site": "in place of one Au, 0.1 Å from site 3, with like sites only 2.92 Å apart, 12 neighbours at 2.84–3.10 Å and the next at 4.20", "energy_from_the_grain_eV": 0.102, "k_mesh": [4, 4, 2], "energy_eV": -1251072.6702277055, "stress_GPa": [[1.9242, 0.0196, -0.038], [0.0196, 1.0928, -0.0083], [-0.038, -0.0083, 0.2773]], "total_site_moment_bohr_magnetons": 0.0, "start_made_by": "relaxation in the learned potential PET-OMat", "start_angstrom": {"symbols": ["Au", "Au", "Au", "Au", "Au", "Au", "Au", "Au", "Au", "Au", "Au", "Au", "Au", "Au", "Au", "Au", "Au", "Au", "Au", "Au", "Au", "Au", "Au", "Au", "Au", "Au", "Au", "Au", "Au", "Au", "Au", "Al", "Au", "Au", "Au", "Au", "Au", "Au", "Au", "Au", "Au", "Au", "Au", "Au", "Au", "Au", "Au", "Au", "Au", "Au", "Au", "Au", "Au", "Au", "Au", "Au", "Au", "Au", "Au", "Au", "Au", "Au", "Au", "Au", "Au", "Au", "Au", "Au", "Au", "Au", "Au", "Au", "Au", "Au", "Au", "Au", "Au", "Au", "Au", "Au", "Au", "Au", "Au", "Au", "Au", "Au", "Au", "Au", "Au", "Au", "Au", "Au", "Au", "Au", "Au", "Au"], "cell": [[8.748961, 0.0, 0.0], [0.0, 9.672341, 0.0], [-1.45816, 0.322411, 20.203903]], "positions": [[1.448054, 0.818495, 15.910491], [1.459768, 3.448974, 17.056408], [-0.001307, 1.25477, 18.382597], [0.005961, 3.883109, 19.567137], [2.913371, 1.384921, 0.6633], [2.932442, 4.008856, 1.858242], [1.456727, 1.792049, 3.16372], [1.475028, 4.398558, 4.321361], [0.009262, 3.032666, 14.542123], [1.488868, 0.83105, 13.163731], [1.475988, 3.467024, 12.037239], [0.030056, 1.280761, 10.684647], [2.925111, 3.91028, 9.541131], [1.488777, 1.722436, 8.190425], [1.444133, 4.351642, 7.066803], [2.935463, 2.200034, 5.683193], [2.914137, 5.655334, 15.901902], [2.914284, 8.281952, 17.052898], [1.463831, 6.092194, 18.384329], [1.459801, 8.718565, 19.561791], [4.383079, 6.213574, 0.669275], [4.374769, 8.856059, 1.822751], [2.956222, 6.651367, 3.211196], [2.921967, 9.265066, 4.31245], [1.465435, 7.867887, 14.537365], [2.934503, 5.673041, 13.150819], [2.937887, 8.300383, 12.02866], [1.471753, 6.12704, 10.667944], [4.40217, 8.752599, 9.549746], [2.948247, 6.569081, 8.129517], [2.979623, 9.187727, 7.044], [4.384905, 7.140792, 5.668199], [4.364009, 0.817716, 15.910516], [4.375519, 3.449243, 17.054547], [2.915929, 1.258101, 18.383908], [2.922316, 3.886246, 19.567266], [5.83414, 1.384752, 0.662216], [5.840442, 4.005936, 1.858141], [4.377144, 1.839914, 3.178324], [4.400524, 4.510119, 4.364796], [2.925596, 3.032648, 14.543355], [4.407195, 0.832267, 13.1635], [4.392609, 3.464393, 12.036469], [2.940581, 1.287026, 10.690253], [5.84765, 3.913874, 9.540276], [4.399537, 1.731587, 8.199923], [4.372698, 4.377306, 7.072689], [5.838408, 2.200599, 5.682896], [5.829207, 5.6538, 15.898722], [5.831891, 8.28001, 17.054524], [4.379487, 6.092028, 18.381095], [4.379041, 8.717264, 19.562284], [7.299511, 6.20624, 0.668244], [7.28827, 8.823301, 1.846827], [5.831362, 6.646652, 3.200693], [5.793863, 9.249509, 4.320367], [4.38275, 7.868366, 14.539118], [5.848987, 5.673348, 13.148497], [5.857914, 8.301866, 12.028749], [4.38707, 6.121971, 10.663716], [7.316496, 8.73973, 9.523012], [5.806893, 6.577067, 8.118426], [5.856711, 9.207723, 7.052677], [7.232218, 7.018674, 5.671054], [7.280376, 0.817136, 15.909097], [7.292279, 3.447225, 17.054376], [5.832703, 1.253556, 18.381568], [5.837181, 3.882515, 19.564657], [-0.002202, 1.365831, 0.660637], [0.011292, 3.994223, 1.839941], [7.290151, 1.785119, 3.168422], [7.325227, 4.39646, 4.319238], [5.842443, 3.032244, 14.541913], [7.325077, 0.831243, 13.162481], [7.309461, 3.468346, 12.035909], [5.866606, 1.289088, 10.688868], [0.012256, 3.912194, 9.547034], [7.3188, 1.730771, 8.193279], [7.300112, 4.356451, 7.06476], [0.013343, 2.152542, 5.682134], [0.000606, 5.654709, 15.907503], [-0.00225, 8.281788, 17.054833], [7.294879, 6.088052, 18.376683], [7.294622, 8.709189, 19.568352], [1.469145, 6.207344, 0.672073], [1.459465, 8.82324, 1.846019], [0.018238, 6.618486, 3.190956], [-0.010541, 9.234568, 4.311836], [7.300304, 7.866232, 14.537861], [0.016773, 5.672031, 13.158425], [0.023307, 8.298091, 12.020501], [7.300218, 6.128885, 10.664181], [1.489264, 8.738038, 9.520898], [0.00529, 6.567962, 8.158576], [0.037677, 9.197256, 7.055341], [1.53791, 7.017264, 5.675235]]}, "relaxed_by_dft_angstrom": {"symbols": ["Au", "Au", "Au", "Au", "Au", "Au", "Au", "Au", "Au", "Au", "Au", "Au", "Au", "Au", "Au", "Au", "Au", "Au", "Au", "Au", "Au", "Au", "Au", "Au", "Au", "Au", "Au", "Au", "Au", "Au", "Au", "Al", "Au", "Au", "Au", "Au", "Au", "Au", "Au", "Au", "Au", "Au", "Au", "Au", "Au", "Au", "Au", "Au", "Au", "Au", "Au", "Au", "Au", "Au", "Au", "Au", "Au", "Au", "Au", "Au", "Au", "Au", "Au", "Au", "Au", "Au", "Au", "Au", "Au", "Au", "Au", "Au", "Au", "Au", "Au", "Au", "Au", "Au", "Au", "Au", "Au", "Au", "Au", "Au", "Au", "Au", "Au", "Au", "Au", "Au", "Au", "Au", "Au", "Au", "Au", "Au"], "cell": [[8.748961, 0.0, 0.0], [0.0, 9.672341, 0.0], [-1.45816, 0.322411, 20.203903]], "positions": [[1.448054, 0.818495, 15.910491], [1.459768, 3.448974, 17.056408], [-0.001307, 1.25477, 18.382597], [0.005961, 3.883109, 19.567137], [2.913371, 1.384921, 0.6633], [2.932442, 4.008856, 1.858242], [1.456727, 1.792049, 3.16372], [1.475028, 4.398558, 4.321361], [0.009262, 3.032666, 14.542123], [1.488868, 0.83105, 13.163731], [1.475988, 3.467024, 12.037239], [0.030056, 1.280761, 10.684647], [2.925111, 3.91028, 9.541131], [1.488777, 1.722436, 8.190425], [1.444133, 4.351642, 7.066803], [2.935463, 2.200034, 5.683193], [2.914137, 5.655334, 15.901902], [2.914284, 8.281952, 17.052898], [1.463831, 6.092194, 18.384329], [1.459801, 8.718565, 19.561791], [4.383079, 6.213574, 0.669275], [4.374769, 8.856059, 1.822751], [2.956222, 6.651367, 3.211196], [2.921967, 9.265066, 4.31245], [1.465435, 7.867887, 14.537365], [2.934503, 5.673041, 13.150819], [2.937887, 8.300383, 12.02866], [1.471753, 6.12704, 10.667944], [4.40217, 8.752599, 9.549746], [2.948247, 6.569081, 8.129517], [2.979623, 9.187727, 7.044], [4.384905, 7.140792, 5.668199], [4.364009, 0.817716, 15.910516], [4.375519, 3.449243, 17.054547], [2.915929, 1.258101, 18.383908], [2.922316, 3.886246, 19.567266], [5.83414, 1.384752, 0.662216], [5.840442, 4.005936, 1.858141], [4.377144, 1.839914, 3.178324], [4.400524, 4.510119, 4.364796], [2.925596, 3.032648, 14.543355], [4.407195, 0.832267, 13.1635], [4.392609, 3.464393, 12.036469], [2.940581, 1.287026, 10.690253], [5.84765, 3.913874, 9.540276], [4.399537, 1.731587, 8.199923], [4.372698, 4.377306, 7.072689], [5.838408, 2.200599, 5.682896], [5.829207, 5.6538, 15.898722], [5.831891, 8.28001, 17.054524], [4.379487, 6.092028, 18.381095], [4.379041, 8.717264, 19.562284], [7.299511, 6.20624, 0.668244], [7.28827, 8.823301, 1.846827], [5.831362, 6.646652, 3.200693], [5.793863, 9.249509, 4.320367], [4.38275, 7.868366, 14.539118], [5.848987, 5.673348, 13.148497], [5.857914, 8.301866, 12.028749], [4.38707, 6.121971, 10.663716], [7.316496, 8.73973, 9.523012], [5.806893, 6.577067, 8.118426], [5.856711, 9.207723, 7.052677], [7.232218, 7.018674, 5.671054], [7.280376, 0.817136, 15.909097], [7.292279, 3.447225, 17.054376], [5.832703, 1.253556, 18.381568], [5.837181, 3.882515, 19.564657], [-0.002202, 1.365831, 0.660637], [0.011292, 3.994223, 1.839941], [7.290151, 1.785119, 3.168422], [7.325227, 4.39646, 4.319238], [5.842443, 3.032244, 14.541913], [7.325077, 0.831243, 13.162481], [7.309461, 3.468346, 12.035909], [5.866606, 1.289088, 10.688868], [0.012256, 3.912194, 9.547034], [7.3188, 1.730771, 8.193279], [7.300112, 4.356451, 7.06476], [0.013343, 2.152542, 5.682134], [0.000606, 5.654709, 15.907503], [-0.00225, 8.281788, 17.054833], [7.294879, 6.088052, 18.376683], [7.294622, 8.709189, 19.568352], [1.469145, 6.207344, 0.672073], [1.459465, 8.82324, 1.846019], [0.018238, 6.618486, 3.190956], [-0.010541, 9.234568, 4.311836], [7.300304, 7.866232, 14.537861], [0.016773, 5.672031, 13.158425], [0.023307, 8.298091, 12.020501], [7.300218, 6.128885, 10.664181], [1.489264, 8.738038, 9.520898], [0.00529, 6.567962, 8.158576], [0.037677, 9.197256, 7.055341], [1.53791, 7.017264, 5.675235]]}}, {"cell": "Σ11(113) tilt boundary with one Al", "site": "interstitial, with like sites only 2.92 Å apart, 8 neighbours at 2.47–2.70 Å and the next at 3.29", "energy_from_the_grain_eV": 0.425, "k_mesh": [4, 4, 2], "energy_eV": -1264235.7870820526, "stress_GPa": [[-0.142, 0.0193, -0.0231], [0.0193, -0.9022, -0.0365], [-0.0231, -0.0365, -1.2127]], "total_site_moment_bohr_magnetons": 0.0, "start_made_by": "relaxation in the learned potential PET-OMat", "start_angstrom": {"symbols": ["Au", "Au", "Au", "Au", "Au", "Au", "Au", "Au", "Au", "Au", "Au", "Au", "Au", "Au", "Au", "Au", "Au", "Au", "Au", "Au", "Au", "Au", "Au", "Au", "Au", "Au", "Au", "Au", "Au", "Au", "Au", "Au", "Au", "Au", "Au", "Au", "Au", "Au", "Au", "Au", "Au", "Au", "Au", "Au", "Au", "Au", "Au", "Au", "Au", "Au", "Au", "Au", "Au", "Au", "Au", "Au", "Au", "Au", "Au", "Au", "Au", "Au", "Au", "Au", "Au", "Au", "Au", "Au", "Au", "Au", "Au", "Au", "Au", "Au", "Au", "Au", "Au", "Au", "Au", "Au", "Au", "Au", "Au", "Au", "Au", "Au", "Au", "Au", "Au", "Au", "Au", "Au", "Au", "Au", "Au", "Au", "Al"], "cell": [[8.748961, 0.0, 0.0], [0.0, 9.672341, 0.0], [-1.45816, 0.322411, 20.203903]], "positions": [[1.458153, 0.732369, 15.918213], [1.465098, 3.373449, 17.040438], [0.007899, 1.176007, 18.358545], [0.010483, 3.835393, 19.50367], [2.923088, 1.331372, 0.596577], [2.9132, 3.998633, 1.755599], [1.474463, 1.906726, 3.088782], [1.478665, 4.509219, 4.303672], [0.004186, 2.960487, 14.557736], [1.472624, 0.760151, 13.192342], [1.4701, 3.420061, 12.097196], [0.016248, 1.260697, 10.748283], [2.908526, 3.933833, 9.63737], [1.466398, 1.874201, 8.268901], [1.460564, 4.487996, 7.084497], [2.907229, 2.258239, 5.683669], [2.916414, 5.57627, 15.898446], [2.92095, 8.195881, 17.04774], [1.469081, 6.028575, 18.368644], [1.475016, 8.65235, 19.548253], [4.393499, 6.179524, 0.667603], [4.398245, 8.802825, 1.826307], [2.928877, 6.706275, 3.161851], [2.886183, 9.427897, 4.270249], [1.464101, 7.788726, 14.5436], [2.933719, 5.62064, 13.154613], [2.932362, 8.255656, 12.043053], [1.469041, 6.145019, 10.687581], [4.391965, 8.751658, 9.545084], [2.92394, 6.679729, 8.185389], [2.868968, 9.405545, 7.094452], [4.251385, 7.454974, 5.672891], [4.375132, 0.732059, 15.917864], [4.379119, 3.372178, 17.044621], [2.922781, 1.179747, 18.358701], [2.933056, 3.83405, 19.5287], [5.843322, 1.325941, 0.587507], [5.846573, 3.988932, 1.81094], [4.394228, 1.800398, 3.049957], [4.253177, 4.351503, 4.225182], [2.926917, 2.96048, 14.558105], [4.38741, 0.765067, 13.189978], [4.392841, 3.420155, 12.073316], [2.922078, 1.261286, 10.746613], [5.841469, 3.92523, 9.583849], [4.38729, 1.766105, 8.305294], [4.238351, 4.329681, 7.169648], [5.841319, 2.292438, 5.68303], [5.830913, 5.57619, 15.897363], [5.837185, 8.195472, 17.04696], [4.381771, 6.02663, 18.372444], [4.385549, 8.646515, 19.547093], [7.295183, 6.17865, 0.667856], [7.296049, 8.802217, 1.825905], [5.850208, 6.638375, 3.242778], [5.852942, 9.403954, 4.282282], [4.380424, 7.791466, 14.544956], [5.847591, 5.62005, 13.153332], [5.844275, 8.251792, 12.044309], [4.392232, 6.12458, 10.672228], [7.291259, 8.750812, 9.545125], [5.841253, 6.61713, 8.121117], [5.836366, 9.376985, 7.082479], [7.43601, 7.455397, 5.670958], [7.291436, 0.731769, 15.91909], [7.292268, 3.373473, 17.042022], [5.84075, 1.179411, 18.35942], [5.836275, 3.833667, 19.529653], [0.015897, 1.330756, 0.595637], [0.032354, 3.998077, 1.756148], [7.30416, 1.798817, 3.048767], [7.452641, 4.348804, 4.22486], [5.839883, 2.96031, 14.557354], [7.305238, 0.76505, 13.191574], [7.296086, 3.419286, 12.073457], [5.843558, 1.258052, 10.756747], [0.026117, 3.932566, 9.636336], [7.295274, 1.764248, 8.306961], [7.431768, 4.327108, 7.169823], [0.028072, 2.256241, 5.683573], [-0.000891, 5.576055, 15.89743], [0.005494, 8.194419, 17.050586], [7.293633, 6.028754, 18.368712], [7.295639, 8.652102, 19.547305], [1.469484, 6.200214, 0.642301], [1.472834, 8.841169, 1.806047], [0.021287, 6.704881, 3.161425], [0.07201, 9.426784, 4.269538], [7.298121, 7.791137, 14.545357], [0.012174, 5.620498, 13.153643], [0.006399, 8.256066, 12.043086], [7.295985, 6.123088, 10.672195], [1.466896, 8.782564, 9.561278], [0.008296, 6.679115, 8.184483], [0.055105, 9.404305, 7.093736], [1.46942, 7.120342, 5.677732], [5.84159, 5.472849, 5.694544]]}, "relaxed_by_dft_angstrom": {"symbols": ["Au", "Au", "Au", "Au", "Au", "Au", "Au", "Au", "Au", "Au", "Au", "Au", "Au", "Au", "Au", "Au", "Au", "Au", "Au", "Au", "Au", "Au", "Au", "Au", "Au", "Au", "Au", "Au", "Au", "Au", "Au", "Au", "Au", "Au", "Au", "Au", "Au", "Au", "Au", "Au", "Au", "Au", "Au", "Au", "Au", "Au", "Au", "Au", "Au", "Au", "Au", "Au", "Au", "Au", "Au", "Au", "Au", "Au", "Au", "Au", "Au", "Au", "Au", "Au", "Au", "Au", "Au", "Au", "Au", "Au", "Au", "Au", "Au", "Au", "Au", "Au", "Au", "Au", "Au", "Au", "Au", "Au", "Au", "Au", "Au", "Au", "Au", "Au", "Au", "Au", "Au", "Au", "Au", "Au", "Au", "Au", "Al"], "cell": [[8.748961, 0.0, 0.0], [0.0, 9.672341, 0.0], [-1.45816, 0.322411, 20.203903]], "positions": [[1.463929, 0.758976, 15.915972], [1.468365, 3.394967, 17.041751], [0.008244, 1.200817, 18.36225], [0.00985, 3.846402, 19.509329], [2.924527, 1.339512, 0.6082], [2.911867, 3.993668, 1.761711], [1.46972, 1.884812, 3.100301], [1.471991, 4.478885, 4.307622], [0.005687, 2.982814, 14.558217], [1.470818, 0.79334, 13.185449], [1.469169, 3.445427, 12.092218], [0.012584, 1.278204, 10.740412], [2.91072, 3.934358, 9.628032], [1.468294, 1.84673, 8.263898], [1.466824, 4.448213, 7.080932], [2.910574, 2.200643, 5.686774], [2.919839, 5.599758, 15.900777], [2.924548, 8.223372, 17.045574], [1.469673, 6.049081, 18.366982], [1.472743, 8.673399, 19.545223], [4.394966, 6.185652, 0.65417], [4.394226, 8.795001, 1.825217], [2.92715, 6.672047, 3.150072], [2.872593, 9.382559, 4.26532], [1.467569, 7.820662, 14.542373], [2.932651, 5.649992, 13.157634], [2.930135, 8.283094, 12.04165], [1.468044, 6.152379, 10.693597], [4.392034, 8.747434, 9.545819], [2.926204, 6.645968, 8.190558], [2.870857, 9.355743, 7.09479], [4.249362, 7.404649, 5.663115], [4.381866, 0.760174, 15.917207], [4.381906, 3.396045, 17.048957], [2.923315, 1.201753, 18.361847], [2.930112, 3.845709, 19.532358], [5.842078, 1.336007, 0.603332], [5.843898, 3.982891, 1.816755], [4.386524, 1.776296, 3.066464], [4.247613, 4.315575, 4.231752], [2.93069, 2.985622, 14.555209], [4.387027, 0.7936, 13.184063], [4.390689, 3.445964, 12.069697], [2.925319, 1.277822, 10.740309], [5.842913, 3.921066, 9.580603], [4.385654, 1.738527, 8.292242], [4.251679, 4.293518, 7.163417], [5.844637, 2.223018, 5.687523], [5.836524, 5.59821, 15.902316], [5.839345, 8.221667, 17.047161], [4.381846, 6.048105, 18.369033], [4.383496, 8.672611, 19.547017], [7.291998, 6.186941, 0.655252], [7.292592, 8.796589, 1.825072], [5.844461, 6.608299, 3.225962], [5.844816, 9.358328, 4.279376], [4.383989, 7.820954, 14.54267], [5.847293, 5.649329, 13.158343], [5.84462, 8.282639, 12.04256], [4.392052, 6.134772, 10.68454], [7.293849, 8.747519, 9.545721], [5.842329, 6.586355, 8.142003], [5.841583, 9.322945, 7.083571], [7.437831, 7.405165, 5.663026], [7.29558, 0.75624, 15.917213], [7.293381, 3.393025, 17.045625], [5.840654, 1.201773, 18.363615], [5.835923, 3.847035, 19.535686], [0.011289, 1.340565, 0.608543], [0.028942, 3.994735, 1.762262], [7.301163, 1.779711, 3.067519], [7.444645, 4.319889, 4.233377], [5.840356, 2.987545, 14.55342], [7.304023, 0.794564, 13.185389], [7.298115, 3.446196, 12.07327], [5.843568, 1.273937, 10.746386], [0.02442, 3.933249, 9.628379], [7.298652, 1.736897, 8.292768], [7.431283, 4.290853, 7.163897], [0.029193, 2.201658, 5.686283], [0.003436, 5.5973, 15.901363], [0.008071, 8.221067, 17.047742], [7.295532, 6.048979, 18.367578], [7.29491, 8.674114, 19.546103], [1.46944, 6.204135, 0.634179], [1.469193, 8.834726, 1.8015], [0.015162, 6.673622, 3.150054], [0.065642, 9.384094, 4.264926], [7.30133, 7.819705, 14.543993], [0.012678, 5.649256, 13.158502], [0.007379, 8.282997, 12.042451], [7.294171, 6.133924, 10.684445], [1.467992, 8.780765, 9.563295], [0.006764, 6.644976, 8.190471], [0.064605, 9.356229, 7.094799], [1.468823, 7.082866, 5.677546], [5.843581, 5.514614, 5.698676]]}}, {"cell": "clean Σ5(100) twist boundary", "k_mesh": [4, 4, 2], "energy_eV": -1316346.947718376, "stress_GPa": [[1.8846, -0.038, -0.0541], [-0.038, 1.7833, 0.018], [-0.0541, 0.018, 0.1908]], "total_site_moment_bohr_magnetons": 0.0, "start_made_by": "relaxation in the learned potential PET-OMat", "start_angstrom": {"symbols": ["Au", "Au", "Au", "Au", "Au", "Au", "Au", "Au", "Au", "Au", "Au", "Au", "Au", "Au", "Au", "Au", "Au", "Au", "Au", "Au", "Au", "Au", "Au", "Au", "Au", "Au", "Au", "Au", "Au", "Au", "Au", "Au", "Au", "Au", "Au", "Au", "Au", "Au", "Au", "Au", "Au", "Au", "Au", "Au", "Au", "Au", "Au", "Au", "Au", "Au", "Au", "Au", "Au", "Au", "Au", "Au", "Au", "Au", "Au", "Au", "Au", "Au", "Au", "Au", "Au", "Au", "Au", "Au", "Au", "Au", "Au", "Au", "Au", "Au", "Au", "Au", "Au", "Au", "Au", "Au", "Au", "Au", "Au", "Au", "Au", "Au", "Au", "Au", "Au", "Au", "Au", "Au", "Au", "Au", "Au", "Au", "Au", "Au", "Au", "Au"], "cell": [[8.748961, -2.91632, 0.0], [2.91632, 8.748961, 0.0], [1.749792, -0.583264, 21.268301]], "positions": [[10.52832, 2.248546, 17.20622], [4.685574, 2.324675, 16.860195], [4.673985, 5.31329, 17.206249], [7.675675, 2.337467, 17.205697], [10.43812, -0.601266, 17.205359], [11.928068, 3.802462, 19.191777], [6.127068, 3.735578, 19.197805], [9.05504, 0.870618, 19.289798], [3.24663, 0.924336, 19.188972], [3.276237, 3.7679, 19.193999], [0.018773, 0.001207, 0.010574], [10.527249, -0.582976, 21.277035], [10.520151, 2.338549, 21.267928], [2.93247, 2.913242, 0.02152], [2.925372, 5.834768, 0.012413], [1.524553, 1.449329, 2.097671], [10.176384, 1.483891, 2.09545], [10.205991, 4.327455, 2.100476], [4.397581, 4.381173, 1.99965], [7.325553, 1.516214, 2.091643], [2.9243, 3.003246, 4.083229], [3.014501, 5.853057, 4.08409], [5.776946, 2.914324, 4.083752], [8.778636, -0.061499, 4.0832], [8.767047, 2.927117, 4.429254], [2.695462, 1.97962, 14.71824], [10.855504, 3.252784, 14.71735], [4.333188, 4.31359, 14.71738], [6.668658, 2.67314, 14.717902], [9.053063, 0.868845, 15.063404], [4.685056, 2.32728, 12.633801], [4.145741, 6.396571, 12.731822], [9.364015, -1.114792, 12.734627], [8.74641, 2.862464, 12.725794], [11.046468, 1.177823, 12.729601], [9.642631, -3.206745, 10.644724], [9.058894, 0.871101, 10.633778], [2.635133, 2.047729, 10.646564], [10.817488, 3.204062, 10.642885], [4.393726, 4.380691, 10.655671], [8.767564, 2.924512, 8.655648], [2.406153, 4.073968, 8.559848], [4.706211, 2.389328, 8.563655], [4.088606, 6.366584, 8.554822], [9.30688, -1.14478, 8.557627], [10.757159, 3.272172, 6.571209], [4.399557, 4.382946, 6.226045], [6.783963, 2.578652, 6.571547], [9.119432, 0.938202, 6.572069], [2.597117, 1.999008, 6.572098], [4.695679, -0.667775, 17.20622], [10.518215, 5.240995, 16.860195], [7.590305, -0.519351, 17.206249], [1.843034, -0.578853, 17.205697], [7.521799, 5.231375, 17.205359], [6.095427, 0.886142, 19.191777], [9.043388, -2.097063, 19.197805], [6.138719, 6.703259, 19.289798], [9.079271, 3.840657, 19.188972], [9.108878, 6.684221, 19.193999], [5.851414, 2.917528, 0.010574], [7.610928, 5.249665, 21.277035], [4.68751, -0.577771, 21.267928], [8.765111, 5.829563, 0.02152], [5.841692, 0.002127, 0.012413], [7.357194, 4.36565, 2.097671], [4.343743, -1.432429, 2.09545], [4.37335, 1.411135, 2.100476], [7.313901, -1.451468, 1.99965], [4.409232, 7.348855, 2.091643], [8.756941, 5.919566, 4.083229], [5.930821, 0.020416, 4.08409], [11.609587, 5.830644, 4.083752], [5.862316, 5.771142, 4.0832], [2.934406, 0.010796, 4.429254], [8.528103, 4.89594, 14.71824], [5.022863, 0.336463, 14.71735], [7.249509, -1.519051, 14.71738], [9.584978, -3.159501, 14.717902], [6.136743, 6.701486, 15.063404], [10.517697, 5.2436, 12.633801], [7.062061, 0.56393, 12.731822], [6.447695, 4.717849, 12.734627], [2.913769, -0.053857, 12.725794], [5.213827, -1.738497, 12.729601], [6.72631, 2.625896, 10.644724], [6.142574, 6.703742, 10.633778], [8.467774, 4.96405, 10.646564], [4.984847, 0.287742, 10.642885], [7.310047, -1.45195, 10.655671], [2.934923, 0.008191, 8.655648], [5.322473, -1.758673, 8.559848], [10.538852, 5.305648, 8.563655], [7.004926, 0.533943, 8.554822], [6.39056, 4.687861, 8.557627], [4.924518, 0.355851, 6.571209], [7.315878, -1.449695, 6.226045], [3.867642, 8.411293, 6.571547], [6.203112, 6.770843, 6.572069], [8.429758, 4.915328, 6.572098]]}, "relaxed_by_dft_angstrom": {"symbols": ["Au", "Au", "Au", "Au", "Au", "Au", "Au", "Au", "Au", "Au", "Au", "Au", "Au", "Au", "Au", "Au", "Au", "Au", "Au", "Au", "Au", "Au", "Au", "Au", "Au", "Au", "Au", "Au", "Au", "Au", "Au", "Au", "Au", "Au", "Au", "Au", "Au", "Au", "Au", "Au", "Au", "Au", "Au", "Au", "Au", "Au", "Au", "Au", "Au", "Au", "Au", "Au", "Au", "Au", "Au", "Au", "Au", "Au", "Au", "Au", "Au", "Au", "Au", "Au", "Au", "Au", "Au", "Au", "Au", "Au", "Au", "Au", "Au", "Au", "Au", "Au", "Au", "Au", "Au", "Au", "Au", "Au", "Au", "Au", "Au", "Au", "Au", "Au", "Au", "Au", "Au", "Au", "Au", "Au", "Au", "Au", "Au", "Au", "Au", "Au"], "cell": [[8.748961, -2.91632, 0.0], [2.91632, 8.748961, 0.0], [1.749792, -0.583264, 21.268301]], "positions": [[10.526207, 2.264002, 17.208182], [4.684093, 2.327112, 16.847706], [4.674184, 5.304876, 17.207951], [7.659124, 2.337966, 17.210229], [10.451172, -0.59909, 17.207412], [11.932421, 3.810074, 19.191038], [6.125629, 3.748337, 19.205041], [9.05925, 0.8701, 19.289341], [3.245659, 0.915497, 19.188831], [3.271506, 3.769402, 19.191925], [0.018774, 0.001207, 0.010574], [10.532606, -0.584734, 21.27878], [10.524332, 2.340078, 21.271041], [2.928289, 2.911713, 0.018408], [2.920015, 5.836526, 0.010669], [1.5202, 1.441717, 2.098411], [10.181115, 1.48239, 2.097524], [10.206961, 4.336295, 2.100617], [4.393371, 4.381691, 2.000107], [7.326992, 1.503454, 2.084407], [2.926414, 2.98779, 4.081267], [3.001449, 5.850881, 4.082037], [5.793497, 2.913825, 4.07922], [8.778437, -0.053084, 4.081498], [8.768527, 2.92468, 4.441743], [2.686326, 1.989192, 14.716188], [10.850295, 3.246172, 14.715649], [4.344153, 4.324686, 14.715418], [6.682198, 2.663608, 14.71337], [9.05571, 0.869907, 15.075893], [4.681378, 2.329391, 12.634258], [4.146825, 6.405272, 12.732562], [9.359488, -1.122446, 12.734768], [8.755216, 2.871808, 12.718558], [11.051153, 1.176186, 12.731675], [9.642631, -3.206745, 10.644724], [9.061322, 0.867369, 10.63689], [2.629792, 2.049537, 10.64482], [10.822828, 3.202255, 10.644629], [4.391299, 4.384423, 10.652558], [8.771243, 2.922401, 8.655191], [2.401467, 4.075605, 8.557774], [4.697404, 2.379983, 8.570891], [4.093133, 6.374237, 8.554681], [9.305796, -1.153481, 8.556887], [10.766295, 3.262599, 6.573261], [4.396911, 4.381885, 6.213555], [6.770423, 2.588183, 6.576078], [9.108468, 0.927105, 6.574031], [2.602325, 2.005619, 6.5738], [4.693566, -0.652319, 17.208182], [10.516734, 5.243432, 16.847706], [7.590505, -0.527765, 17.207951], [1.826484, -0.578354, 17.210229], [7.534852, 5.233551, 17.207412], [6.09978, 0.893754, 19.191038], [9.041949, -2.084303, 19.205041], [6.142929, 6.702741, 19.289341], [9.0783, 3.831817, 19.188831], [9.104147, 6.685722, 19.191925], [5.851414, 2.917528, 0.010574], [7.616285, 5.247906, 21.27878], [4.691691, -0.576242, 21.271041], [8.760929, 5.828033, 0.018408], [5.836336, 0.003885, 0.010669], [7.352841, 4.358038, 2.098411], [4.348474, -1.433931, 2.097524], [4.374321, 1.419974, 2.100617], [7.309692, -1.450949, 2.000107], [4.410671, 7.336095, 2.084407], [8.759055, 5.90411, 4.081267], [5.917769, 0.018241, 4.082037], [11.626137, 5.830146, 4.07922], [5.862116, 5.779556, 4.081498], [2.935887, 0.008359, 4.441743], [8.518966, 4.905513, 14.716188], [5.017655, 0.329852, 14.715649], [7.260473, -1.507954, 14.715418], [9.598518, -3.169032, 14.71337], [6.139389, 6.702547, 15.075893], [10.514018, 5.245711, 12.634258], [7.063145, 0.572632, 12.732562], [6.443167, 4.710195, 12.734768], [2.922576, -0.044512, 12.718558], [5.218513, -1.740134, 12.731675], [6.72631, 2.625896, 10.644724], [6.145001, 6.700009, 10.63689], [8.462433, 4.965857, 10.64482], [4.990188, 0.285934, 10.644629], [7.307619, -1.448218, 10.652558], [2.938603, 0.00608, 8.655191], [5.317788, -1.757035, 8.557774], [10.530045, 5.296304, 8.570891], [7.009453, 0.541597, 8.554681], [6.389475, 4.67916, 8.556887], [4.933654, 0.346279, 6.573261], [7.313232, -1.450756, 6.213555], [3.854103, 8.420824, 6.576078], [6.192147, 6.759746, 6.574031], [8.434966, 4.92194, 6.5738]]}}, {"cell": "Σ5(100) twist boundary with one Al", "site": "in place of one Au, 0.3 Å from site 1, with like sites only 2.70 Å apart, 9 neighbours at 2.51–2.84 Å and the next at 3.45", "energy_from_the_grain_eV": -0.325, "k_mesh": [4, 4, 2], "energy_eV": -1303724.9292442095, "stress_GPa": [[2.1186, -0.0257, -0.363], [-0.0257, 2.0303, 0.1541], [-0.363, 0.1541, 0.7196]], "total_site_moment_bohr_magnetons": 0.0, "start_made_by": "relaxation in the learned potential PET-OMat", "start_angstrom": {"symbols": ["Au", "Au", "Au", "Au", "Au", "Au", "Au", "Au", "Au", "Au", "Au", "Au", "Au", "Au", "Au", "Au", "Au", "Au", "Au", "Au", "Au", "Au", "Au", "Au", "Au", "Au", "Au", "Au", "Au", "Au", "Au", "Au", "Au", "Au", "Au", "Au", "Au", "Au", "Au", "Au", "Au", "Au", "Au", "Au", "Au", "Au", "Au", "Au", "Au", "Au", "Au", "Au", "Au", "Au", "Au", "Au", "Au", "Au", "Au", "Au", "Au", "Au", "Au", "Au", "Au", "Au", "Au", "Au", "Au", "Au", "Au", "Au", "Au", "Au", "Au", "Al", "Au", "Au", "Au", "Au", "Au", "Au", "Au", "Au", "Au", "Au", "Au", "Au", "Au", "Au", "Au", "Au", "Au", "Au", "Au", "Au", "Au", "Au", "Au", "Au"], "cell": [[8.748961, -2.91632, 0.0], [2.91632, 8.748961, 0.0], [1.749792, -0.583264, 21.268301]], "positions": [[10.826696, 2.114172, 17.095148], [4.758555, 2.257618, 16.939012], [4.996988, 5.18314, 17.211835], [7.847601, 2.240725, 17.165087], [10.622112, -0.717216, 17.272852], [12.134525, 3.69527, 19.165351], [6.382777, 3.693865, 19.172955], [9.240383, 0.833973, 19.269844], [3.432887, 0.78707, 19.192238], [3.467711, 3.690918, 19.194542], [0.170293, -0.072113, 0.02501], [10.677294, -0.650502, 21.270736], [10.676172, 2.272447, 21.261558], [3.084477, 2.850618, 0.000789], [3.08569, 5.780026, -0.017105], [1.624136, 1.397644, 2.096595], [10.294537, 1.428991, 2.086814], [10.320235, 4.281499, 2.080477], [4.493848, 4.35207, 1.999735], [7.440266, 1.451065, 2.092077], [3.022628, 2.943602, 4.074248], [3.052623, 5.821233, 4.107585], [5.864678, 2.881511, 4.059152], [8.870767, -0.091797, 4.099847], [8.783355, 2.907987, 4.442006], [2.568655, 2.069322, 14.674851], [10.429116, 3.449907, 14.779078], [4.001969, 4.495628, 14.802945], [6.552056, 2.948147, 14.864027], [8.993739, 0.815404, 15.038035], [4.580964, 2.441251, 12.68767], [3.915193, 6.513292, 12.780194], [9.169828, -1.076258, 12.782596], [8.527016, 2.978591, 12.753209], [10.865143, 1.279078, 12.740039], [9.493672, -3.120107, 10.658428], [8.908896, 0.932945, 10.685104], [2.501164, 2.118846, 10.676678], [10.663389, 3.295711, 10.674262], [4.219873, 4.457302, 10.672637], [8.67338, 2.972977, 8.669978], [2.274999, 4.130329, 8.574959], [4.575599, 2.43681, 8.575266], [3.962112, 6.435236, 8.586447], [9.198887, -1.09073, 8.585255], [10.690235, 3.298185, 6.55952], [4.354428, 4.392929, 6.22947], [6.689138, 2.640235, 6.614565], [8.989118, 0.963744, 6.588358], [2.495926, 2.054224, 6.572265], [4.90642, -0.79662, 17.13187], [10.703371, 5.185614, 16.995753], [7.814446, -0.610774, 17.239767], [1.990082, -0.669127, 17.179004], [7.835444, 5.081684, 16.867251], [6.268326, 0.82494, 19.168242], [9.215787, -2.180657, 19.256194], [6.352448, 6.617622, 19.237502], [9.279044, 3.738577, 19.12606], [9.23925, 6.595926, 19.177276], [6.005129, 2.863343, 2.3e-05], [7.771391, 5.176495, 21.270102], [4.834618, -0.649878, 21.265296], [8.900891, 5.750931, 0.003145], [5.975264, -0.048298, -0.010377], [7.459436, 4.313724, 2.097746], [4.451827, -1.481665, 2.095564], [4.486911, 1.373074, 2.075948], [7.397041, -1.479986, 1.998305], [4.523564, 7.279344, 2.106494], [8.851281, 5.861583, 4.074002], [5.97223, -0.008158, 4.103568], [11.689442, 5.801466, 4.060536], [5.953982, 5.737105, 4.11334], [2.948248, -0.005633, 4.439829], [8.26567, 5.032113, 14.389145], [4.881444, 0.482843, 14.743508], [6.918158, -1.612216, 14.902875], [9.503832, -3.088461, 14.790412], [6.090554, 6.714483, 15.001009], [10.344507, 5.352533, 12.695522], [6.934485, 0.647089, 12.84423], [6.207001, 4.816235, 12.754857], [2.760032, 0.028968, 12.718671], [5.075816, -1.640024, 12.753197], [6.582507, 2.710812, 10.658604], [5.992916, 6.780118, 10.652914], [8.310138, 5.048136, 10.629448], [4.864313, 0.377961, 10.688459], [7.162592, -1.373657, 10.678491], [2.849388, 0.071825, 8.670437], [5.210392, -1.68467, 8.560651], [10.407449, 5.351897, 8.565474], [6.89228, 0.605634, 8.595654], [6.264886, 4.749746, 8.570856], [4.866897, 0.396519, 6.554852], [7.272172, -1.440755, 6.22731], [3.770291, 8.471377, 6.612301], [6.078849, 6.814952, 6.591691], [8.32208, 4.970881, 6.571098]]}, "relaxed_by_dft_angstrom": {"symbols": ["Au", "Au", "Au", "Au", "Au", "Au", "Au", "Au", "Au", "Au", "Au", "Au", "Au", "Au", "Au", "Au", "Au", "Au", "Au", "Au", "Au", "Au", "Au", "Au", "Au", "Au", "Au", "Au", "Au", "Au", "Au", "Au", "Au", "Au", "Au", "Au", "Au", "Au", "Au", "Au", "Au", "Au", "Au", "Au", "Au", "Au", "Au", "Au", "Au", "Au", "Au", "Au", "Au", "Au", "Au", "Au", "Au", "Au", "Au", "Au", "Au", "Au", "Au", "Au", "Au", "Au", "Au", "Au", "Au", "Au", "Au", "Au", "Au", "Au", "Au", "Al", "Au", "Au", "Au", "Au", "Au", "Au", "Au", "Au", "Au", "Au", "Au", "Au", "Au", "Au", "Au", "Au", "Au", "Au", "Au", "Au", "Au", "Au", "Au", "Au"], "cell": [[8.748961, -2.91632, 0.0], [2.91632, 8.748961, 0.0], [1.749792, -0.583264, 21.268301]], "positions": [[10.789901, 2.124965, 17.086369], [4.7804, 2.260717, 16.93374], [4.95491, 5.208433, 17.226195], [7.828014, 2.247059, 17.173948], [10.623648, -0.70237, 17.266851], [12.104423, 3.708194, 19.16085], [6.350472, 3.69093, 19.190404], [9.234675, 0.836794, 19.27014], [3.42656, 0.798602, 19.189304], [3.455601, 3.699925, 19.197608], [0.169316, -0.07533, 0.01206], [10.680071, -0.650294, 21.266182], [10.668685, 2.275606, 21.26443], [3.084076, 2.848033, 0.007018], [3.078308, 5.783864, -0.010956], [1.631, 1.393273, 2.093987], [10.305171, 1.427033, 2.085591], [10.324388, 4.279174, 2.080427], [4.505297, 4.345572, 2.001216], [7.450275, 1.446475, 2.0965], [3.031829, 2.942861, 4.072159], [3.06143, 5.819566, 4.107581], [5.867945, 2.8699, 4.062277], [8.881955, -0.092153, 4.100159], [8.791311, 2.909277, 4.439618], [2.557252, 2.052268, 14.676483], [10.497131, 3.455117, 14.744261], [4.022843, 4.448141, 14.808616], [6.572865, 2.87965, 14.830692], [8.983868, 0.841163, 15.024639], [4.56421, 2.442352, 12.674554], [3.94417, 6.492308, 12.783204], [9.176419, -1.06524, 12.772325], [8.543979, 2.984389, 12.757981], [10.866833, 1.281168, 12.737501], [9.491074, -3.123289, 10.663148], [8.906048, 0.942157, 10.673279], [2.495624, 2.123808, 10.669025], [10.66713, 3.30217, 10.678139], [4.231135, 4.458112, 10.675633], [8.667306, 2.982507, 8.668526], [2.270989, 4.138656, 8.576498], [4.569056, 2.439662, 8.56999], [3.962905, 6.437655, 8.591082], [9.194867, -1.087217, 8.579736], [10.691918, 3.304925, 6.560127], [4.354217, 4.396095, 6.231984], [6.689937, 2.640005, 6.612617], [8.99096, 0.972985, 6.587296], [2.490262, 2.059063, 6.569282], [4.903083, -0.79585, 17.125199], [10.671658, 5.19508, 16.969699], [7.812811, -0.596183, 17.226858], [1.987211, -0.653618, 17.179574], [7.782354, 5.089819, 16.916982], [6.259972, 0.814819, 19.172617], [9.204639, -2.171211, 19.241818], [6.343853, 6.62495, 19.242982], [9.252649, 3.753098, 19.1264], [9.241233, 6.603548, 19.177542], [6.004011, 2.858482, 0.004183], [7.765762, 5.178513, 21.27142], [4.8327, -0.650507, 21.268984], [8.900249, 5.751323, 0.001137], [5.981002, -0.048098, -0.004811], [7.463809, 4.309231, 2.100003], [4.465394, -1.48976, 2.092808], [4.49154, 1.363797, 2.080463], [7.416496, -1.490024, 1.991602], [4.532383, 7.275141, 2.107983], [8.864986, 5.858214, 4.073193], [5.981139, -0.018022, 4.10154], [11.699742, 5.796488, 4.060236], [5.966485, 5.731086, 4.116843], [2.955926, -0.009542, 4.440316], [8.302695, 5.012661, 14.466999], [4.872374, 0.474535, 14.728455], [6.948527, -1.574675, 14.867826], [9.503773, -3.090313, 14.777798], [6.080622, 6.698323, 15.017986], [10.343944, 5.361805, 12.690834], [6.928584, 0.647388, 12.821695], [6.237788, 4.801066, 12.788293], [2.765641, 0.025123, 12.711845], [5.063179, -1.663754, 12.771578], [6.582894, 2.706078, 10.661199], [5.995033, 6.770455, 10.665343], [8.313856, 5.046011, 10.636215], [4.860806, 0.372395, 10.687838], [7.160616, -1.371926, 10.67826], [2.838154, 0.07457, 8.674451], [5.195449, -1.680335, 8.570387], [10.403284, 5.361502, 8.564185], [6.885991, 0.60343, 8.587559], [6.262469, 4.745828, 8.57685], [4.86412, 0.399171, 6.551259], [7.277308, -1.436063, 6.227501], [3.772141, 8.469234, 6.610485], [6.077873, 6.815511, 6.59587], [8.319382, 4.978272, 6.57177]]}}, {"cell": "Σ5(100) twist boundary with one Al", "site": "interstitial, 9 neighbours at 2.48–2.74 Å and the next at 3.58", "energy_from_the_grain_eV": -0.251, "k_mesh": [4, 4, 2], "energy_eV": -1316888.3415233588, "stress_GPa": [[0.4793, 0.006, -0.3497], [0.006, 0.507, 0.1546], [-0.3497, 0.1546, -0.6623]], "total_site_moment_bohr_magnetons": 0.0, "start_made_by": "relaxation in the learned potential PET-OMat", "start_angstrom": {"symbols": ["Au", "Au", "Au", "Au", "Au", "Au", "Au", "Au", "Au", "Au", "Au", "Au", "Au", "Au", "Au", "Au", "Au", "Au", "Au", "Au", "Au", "Au", "Au", "Au", "Au", "Au", "Au", "Au", "Au", "Au", "Au", "Au", "Au", "Au", "Au", "Au", "Au", "Au", "Au", "Au", "Au", "Au", "Au", "Au", "Au", "Au", "Au", "Au", "Au", "Au", "Au", "Au", "Au", "Au", "Au", "Au", "Au", "Au", "Au", "Au", "Au", "Au", "Au", "Au", "Au", "Au", "Au", "Au", "Au", "Au", "Au", "Au", "Au", "Au", "Au", "Au", "Au", "Au", "Au", "Au", "Au", "Au", "Au", "Au", "Au", "Au", "Au", "Au", "Au", "Au", "Au", "Au", "Au", "Au", "Au", "Au", "Au", "Au", "Au", "Au", "Al"], "cell": [[8.748961, -2.91632, 0.0], [2.91632, 8.748961, 0.0], [1.749792, -0.583264, 21.268301]], "positions": [[10.776323, 2.152273, 17.144872], [4.66852, 2.222102, 16.866027], [4.920018, 5.106295, 17.286064], [7.848079, 2.327578, 17.254189], [10.638716, -0.713509, 17.279553], [12.128258, 3.705356, 19.180099], [6.343522, 3.686465, 19.297856], [9.245141, 0.824904, 19.301002], [3.428816, 0.794333, 19.226541], [3.435567, 3.677349, 19.235767], [0.17921, -0.077376, 0.056027], [10.687716, -0.651528, 21.300388], [10.687669, 2.272738, 21.291677], [3.082644, 2.846045, 0.041149], [3.073916, 5.777943, 0.024637], [1.64623, 1.397782, 2.113296], [10.306543, 1.429283, 2.116061], [10.341171, 4.275591, 2.10215], [4.5105, 4.354295, 2.017066], [7.464, 1.442401, 2.108345], [3.057629, 2.945176, 4.074567], [3.095728, 5.818367, 4.107158], [5.886096, 2.882056, 4.050766], [8.907543, -0.107983, 4.117028], [8.79803, 2.90657, 4.417338], [2.344128, 2.057773, 14.595935], [10.616576, 3.368676, 14.697662], [3.927462, 4.372543, 14.848121], [6.525293, 3.19233, 14.934917], [9.057211, 0.987451, 15.042361], [4.54541, 2.440853, 12.755753], [3.993403, 6.425297, 12.686796], [9.146053, -1.042909, 12.57818], [8.55604, 2.963701, 12.747057], [10.887002, 1.270124, 12.665579], [9.476872, -3.154928, 10.496037], [8.868955, 0.981694, 10.638021], [2.482418, 2.174245, 10.580866], [10.692897, 3.259985, 10.605319], [4.267094, 4.432783, 10.640019], [8.666321, 2.992096, 8.638591], [2.280311, 4.148516, 8.518921], [4.574265, 2.451478, 8.560516], [3.990384, 6.400378, 8.518545], [9.16548, -1.059414, 8.527127], [10.689138, 3.313438, 6.51887], [4.368016, 4.397945, 6.22637], [6.676511, 2.652051, 6.601069], [8.971334, 0.99894, 6.571282], [2.469795, 2.065971, 6.548684], [4.900849, -0.734333, 17.202966], [10.670944, 5.146629, 16.912939], [7.847437, -0.733359, 17.328485], [1.9858, -0.69089, 17.184035], [7.759277, 5.175306, 17.249835], [6.29657, 0.830515, 19.236672], [9.243758, -2.206599, 19.279333], [6.306035, 6.639015, 19.293339], [9.303859, 3.743925, 19.210525], [9.246142, 6.606619, 19.266259], [6.024652, 2.860801, 0.050473], [7.778584, 5.194221, 21.324946], [4.840915, -0.63985, 21.298144], [8.922835, 5.755252, 0.046665], [6.002229, -0.054635, 0.023764], [7.483046, 4.315245, 2.113504], [4.478182, -1.470556, 2.121774], [4.508849, 1.368392, 2.093885], [7.431272, -1.480219, 2.018456], [4.551699, 7.276986, 2.122272], [8.891546, 5.87038, 4.06755], [6.008261, -0.001929, 4.115744], [11.720367, 5.790567, 4.062206], [5.996375, 5.72951, 4.123204], [2.968007, -0.002425, 4.43054], [8.470637, 5.179224, 14.635835], [4.32679, 0.142425, 14.65823], [7.389414, -1.49694, 14.719327], [9.61521, -3.264241, 14.706593], [5.925134, 6.45284, 15.032339], [10.446645, 5.304822, 12.58155], [6.808892, 0.725186, 12.977932], [6.304456, 4.812845, 12.677687], [2.667056, 0.053474, 12.485641], [5.139843, -1.630246, 12.637762], [6.583243, 2.709038, 10.69825], [6.035381, 6.757366, 10.573617], [8.365395, 5.030702, 10.615785], [4.868486, 0.424867, 10.677745], [7.153108, -1.351312, 10.609411], [2.871825, 0.089019, 8.638792], [5.219647, -1.673295, 8.528644], [10.389363, 5.346895, 8.503386], [6.86718, 0.642121, 8.581816], [6.303532, 4.736004, 8.559135], [4.860226, 0.422692, 6.535586], [7.279428, -1.43757, 6.222536], [3.785476, 8.472486, 6.60769], [6.096706, 6.83046, 6.579364], [8.308178, 4.974371, 6.533037], [6.523781, 0.751534, 15.697393]]}, "relaxed_by_dft_angstrom": {"symbols": ["Au", "Au", "Au", "Au", "Au", "Au", "Au", "Au", "Au", "Au", "Au", "Au", "Au", "Au", "Au", "Au", "Au", "Au", "Au", "Au", "Au", "Au", "Au", "Au", "Au", "Au", "Au", "Au", "Au", "Au", "Au", "Au", "Au", "Au", "Au", "Au", "Au", "Au", "Au", "Au", "Au", "Au", "Au", "Au", "Au", "Au", "Au", "Au", "Au", "Au", "Au", "Au", "Au", "Au", "Au", "Au", "Au", "Au", "Au", "Au", "Au", "Au", "Au", "Au", "Au", "Au", "Au", "Au", "Au", "Au", "Au", "Au", "Au", "Au", "Au", "Au", "Au", "Au", "Au", "Au", "Au", "Au", "Au", "Au", "Au", "Au", "Au", "Au", "Au", "Au", "Au", "Au", "Au", "Au", "Au", "Au", "Au", "Au", "Au", "Au", "Al"], "cell": [[8.748961, -2.91632, 0.0], [2.91632, 8.748961, 0.0], [1.749792, -0.583264, 21.268301]], "positions": [[10.751961, 2.153469, 17.141426], [4.695278, 2.243119, 16.898195], [4.895771, 5.138199, 17.290477], [7.829398, 2.338033, 17.247128], [10.638474, -0.715602, 17.272373], [12.108922, 3.712828, 19.189777], [6.325741, 3.6841, 19.28778], [9.234371, 0.827546, 19.292264], [3.421843, 0.805579, 19.229937], [3.424604, 3.687762, 19.238519], [0.179019, -0.079719, 0.056246], [10.685395, -0.648085, 21.30088], [10.679325, 2.274506, 21.288437], [3.080454, 2.846233, 0.041604], [3.075016, 5.778745, 0.030165], [1.649568, 1.391458, 2.115221], [10.31496, 1.424767, 2.11207], [10.341857, 4.271438, 2.099893], [4.520086, 4.348234, 2.013865], [7.474381, 1.441816, 2.116113], [3.063735, 2.943505, 4.071018], [3.096038, 5.813463, 4.108387], [5.888071, 2.87447, 4.048247], [8.916991, -0.112571, 4.120614], [8.806711, 2.905166, 4.416843], [2.351669, 2.075397, 14.602677], [10.647704, 3.375129, 14.689118], [3.947375, 4.368157, 14.844411], [6.521136, 3.176317, 14.915504], [9.048718, 1.00884, 15.036696], [4.562544, 2.431453, 12.740487], [3.999115, 6.429687, 12.684443], [9.16383, -1.053883, 12.584004], [8.556576, 2.946937, 12.749063], [10.89551, 1.26991, 12.663434], [9.475171, -3.161081, 10.5082], [8.870522, 0.972272, 10.638892], [2.498028, 2.171099, 10.586419], [10.67952, 3.259306, 10.606264], [4.268562, 4.433215, 10.639467], [8.655198, 2.993038, 8.637519], [2.277429, 4.149619, 8.524563], [4.577763, 2.454733, 8.541096], [3.982216, 6.404905, 8.528919], [9.17366, -1.063294, 8.538742], [10.686787, 3.321561, 6.524256], [4.364883, 4.401147, 6.227694], [6.683046, 2.643445, 6.591534], [8.981316, 0.998589, 6.576027], [2.474677, 2.067417, 6.547593], [4.887764, -0.717319, 17.206536], [10.663735, 5.148956, 16.907937], [7.847382, -0.719438, 17.313995], [1.972367, -0.684504, 17.197446], [7.735246, 5.197678, 17.242917], [6.292647, 0.824569, 19.249883], [9.233899, -2.195863, 19.28012], [6.302913, 6.642656, 19.299162], [9.286438, 3.754666, 19.197301], [9.246792, 6.613435, 19.255054], [6.024124, 2.85683, 0.047419], [7.778246, 5.190864, 21.315447], [4.836609, -0.644288, 21.301564], [8.920764, 5.756826, 0.046717], [6.003793, -0.058238, 0.030436], [7.486366, 4.311675, 2.111351], [4.485277, -1.479433, 2.119932], [4.511027, 1.361476, 2.092435], [7.445033, -1.486258, 2.019045], [4.557853, 7.272194, 2.129358], [8.899148, 5.86811, 4.067219], [6.016203, -0.007616, 4.110684], [11.721541, 5.780243, 4.067258], [6.002113, 5.722468, 4.123526], [2.974586, -0.007643, 4.427585], [8.485839, 5.15245, 14.644192], [4.321426, 0.178754, 14.671305], [7.383755, -1.512976, 14.718347], [9.626352, -3.245952, 14.707988], [5.945167, 6.463558, 15.044539], [10.438919, 5.304117, 12.579878], [6.824287, 0.694801, 12.955207], [6.307326, 4.816357, 12.685531], [2.679871, 0.051521, 12.492489], [5.125824, -1.628586, 12.65972], [6.58335, 2.701685, 10.68592], [6.032158, 6.758376, 10.575562], [8.355636, 5.029009, 10.622454], [4.876498, 0.41256, 10.66248], [7.154713, -1.36189, 10.615454], [2.863261, 0.095186, 8.640072], [5.208316, -1.675131, 8.531772], [10.382324, 5.353053, 8.504061], [6.872986, 0.629752, 8.571954], [6.294175, 4.736008, 8.555316], [4.861244, 0.415259, 6.53283], [7.27931, -1.436617, 6.227803], [3.784145, 8.47559, 6.610384], [6.087745, 6.832411, 6.580484], [8.299659, 4.976868, 6.532266], [6.5214, 0.738271, 15.681982]]}}, {"cell": "Σ5(100) twist boundary with one Al", "site": "in place of one Au, 0.1 Å from site 4, with like sites only 2.85 Å apart, 12 neighbours at 2.74–3.21 Å and the next at 4.15", "energy_from_the_grain_eV": -0.155, "k_mesh": [4, 4, 2], "energy_eV": -1303724.7673577168, "stress_GPa": [[2.0023, -0.0356, -0.08], [-0.0356, 2.0313, 0.0207], [-0.08, 0.0207, 0.487]], "total_site_moment_bohr_magnetons": 0.0, "start_made_by": "relaxation in the learned potential PET-OMat", "start_angstrom": {"symbols": ["Au", "Au", "Au", "Au", "Au", "Au", "Au", "Au", "Au", "Au", "Au", "Au", "Au", "Au", "Au", "Au", "Au", "Au", "Au", "Au", "Au", "Au", "Au", "Au", "Au", "Au", "Au", "Au", "Au", "Au", "Au", "Al", "Au", "Au", "Au", "Au", "Au", "Au", "Au", "Au", "Au", "Au", "Au", "Au", "Au", "Au", "Au", "Au", "Au", "Au", "Au", "Au", "Au", "Au", "Au", "Au", "Au", "Au", "Au", "Au", "Au", "Au", "Au", "Au", "Au", "Au", "Au", "Au", "Au", "Au", "Au", "Au", "Au", "Au", "Au", "Au", "Au", "Au", "Au", "Au", "Au", "Au", "Au", "Au", "Au", "Au", "Au", "Au", "Au", "Au", "Au", "Au", "Au", "Au", "Au", "Au", "Au", "Au", "Au", "Au"], "cell": [[8.748961, -2.91632, 0.0], [2.91632, 8.748961, 0.0], [1.749792, -0.583264, 21.268301]], "positions": [[10.561755, 2.265837, 17.16865], [4.681722, 2.330708, 16.831861], [4.707038, 5.277621, 17.213475], [7.685925, 2.346544, 17.17311], [10.483602, -0.596022, 17.193965], [11.956344, 3.809198, 19.18309], [6.156368, 3.742616, 19.204561], [9.089684, 0.885591, 19.274183], [3.27843, 0.921644, 19.192496], [3.292012, 3.774709, 19.188427], [0.044274, 0.008626, 0.015514], [10.558459, -0.573304, 21.278863], [10.548229, 2.347509, 21.269215], [2.95465, 2.918611, 0.019524], [2.942717, 5.841614, 0.0113], [1.545548, 1.45438, 2.102452], [10.204399, 1.492595, 2.103979], [10.22689, 4.345147, 2.102857], [4.412123, 4.392493, 2.003129], [7.351943, 1.514236, 2.090684], [2.950648, 2.995478, 4.090414], [3.017941, 5.866197, 4.092454], [5.815907, 2.932103, 4.079047], [8.804534, -0.0427, 4.094116], [8.772265, 2.930854, 4.448833], [2.676754, 1.966317, 14.682432], [10.829827, 3.255156, 14.649977], [4.279978, 4.393175, 14.678131], [6.621843, 2.706069, 14.70392], [9.049676, 0.869019, 15.058819], [4.653375, 2.294572, 12.639976], [4.023188, 6.386929, 12.729912], [9.336528, -1.134197, 12.746767], [8.670129, 2.898367, 12.710647], [11.00892, 1.174163, 12.725208], [9.642715, -3.245672, 10.667836], [9.03431, 0.874645, 10.645835], [2.606697, 2.018259, 10.681032], [10.831916, 3.208338, 10.685045], [4.356488, 4.422873, 10.728827], [8.758557, 2.930567, 8.676684], [2.381545, 4.068453, 8.595029], [4.673628, 2.38558, 8.599893], [4.074453, 6.354102, 8.527462], [9.296384, -1.156311, 8.568744], [10.749354, 3.255608, 6.576755], [4.397627, 4.38563, 6.219687], [6.74898, 2.589632, 6.592895], [9.087642, 0.934752, 6.595657], [2.593447, 2.020935, 6.586338], [4.735942, -0.641028, 17.216979], [10.518824, 5.232364, 16.846986], [7.632385, -0.525254, 17.213587], [1.85292, -0.57573, 17.226571], [7.56494, 5.241764, 17.221266], [6.137943, 0.901461, 19.189792], [9.076141, -2.079542, 19.208258], [6.167188, 6.70545, 19.296165], [9.108153, 3.828519, 19.175872], [9.136776, 6.690582, 19.199448], [5.879802, 2.926395, 0.010052], [7.644135, 5.254424, 21.278953], [4.719245, -0.568311, 21.274126], [8.788934, 5.833477, 0.018088], [5.868647, 0.013148, 0.009765], [7.374142, 4.373209, 2.097393], [4.373974, -1.419284, 2.103011], [4.401243, 1.429255, 2.103719], [7.331118, -1.437157, 2.005638], [4.433582, 7.345019, 2.087588], [8.777185, 5.914597, 4.089206], [5.940237, 0.034997, 4.096605], [11.64389, 5.844761, 4.07592], [5.88064, 5.794321, 4.08453], [2.945662, 0.02105, 4.452969], [8.483783, 4.911456, 14.702088], [4.993815, 0.327588, 14.705804], [7.241621, -1.511419, 14.737804], [9.578155, -3.210353, 14.734814], [6.146756, 6.70738, 15.127558], [10.524058, 5.237203, 12.640215], [7.054164, 0.578697, 12.744328], [6.308997, 4.877115, 12.788809], [2.821366, -0.254559, 12.779667], [5.266677, -1.724285, 12.703382], [6.679132, 2.652311, 10.664142], [6.119403, 6.693058, 10.612639], [8.432112, 4.961383, 10.667936], [4.9598, 0.280899, 10.65666], [7.309579, -1.455736, 10.644224], [2.925166, 0.013278, 8.658275], [5.320488, -1.760278, 8.559094], [10.524807, 5.28433, 8.580212], [6.993417, 0.549144, 8.574061], [6.37302, 4.673636, 8.567076], [4.927616, 0.347444, 6.583087], [7.318179, -1.448224, 6.221128], [3.847103, 8.426213, 6.580676], [6.187214, 6.766097, 6.584406], [8.422884, 4.921696, 6.57807]]}, "relaxed_by_dft_angstrom": {"symbols": ["Au", "Au", "Au", "Au", "Au", "Au", "Au", "Au", "Au", "Au", "Au", "Au", "Au", "Au", "Au", "Au", "Au", "Au", "Au", "Au", "Au", "Au", "Au", "Au", "Au", "Au", "Au", "Au", "Au", "Au", "Au", "Al", "Au", "Au", "Au", "Au", "Au", "Au", "Au", "Au", "Au", "Au", "Au", "Au", "Au", "Au", "Au", "Au", "Au", "Au", "Au", "Au", "Au", "Au", "Au", "Au", "Au", "Au", "Au", "Au", "Au", "Au", "Au", "Au", "Au", "Au", "Au", "Au", "Au", "Au", "Au", "Au", "Au", "Au", "Au", "Au", "Au", "Au", "Au", "Au", "Au", "Au", "Au", "Au", "Au", "Au", "Au", "Au", "Au", "Au", "Au", "Au", "Au", "Au", "Au", "Au", "Au", "Au", "Au", "Au"], "cell": [[8.748961, -2.91632, 0.0], [2.91632, 8.748961, 0.0], [1.749792, -0.583264, 21.268301]], "positions": [[10.557768, 2.268671, 17.173621], [4.681829, 2.342374, 16.82215], [4.707108, 5.282574, 17.216514], [7.676251, 2.342545, 17.181939], [10.478009, -0.588945, 17.198096], [11.955906, 3.812687, 19.179821], [6.155701, 3.746812, 19.210863], [9.085382, 0.884153, 19.28107], [3.275645, 0.923805, 19.189149], [3.291348, 3.775557, 19.194593], [0.043344, 0.009219, 0.012864], [10.557363, -0.5755, 21.281511], [10.548789, 2.34727, 21.272191], [2.954686, 2.91872, 0.022406], [2.944467, 5.845467, 0.010638], [1.54393, 1.450634, 2.102203], [10.205965, 1.490222, 2.102338], [10.228148, 4.343557, 2.103381], [4.415822, 4.393774, 2.00266], [7.351816, 1.512041, 2.093996], [2.94888, 2.99369, 4.089025], [3.019409, 5.861856, 4.091318], [5.813621, 2.929049, 4.081335], [8.801321, -0.044914, 4.090988], [8.775105, 2.928982, 4.450845], [2.677921, 1.971134, 14.689763], [10.822233, 3.24679, 14.650615], [4.290349, 4.412118, 14.675746], [6.628752, 2.712753, 14.702478], [9.043291, 0.869605, 15.067708], [4.652098, 2.292458, 12.636155], [4.038596, 6.392669, 12.73321], [9.339899, -1.117511, 12.759358], [8.675638, 2.890213, 12.709589], [11.029276, 1.176079, 12.722922], [9.634453, -3.241088, 10.678863], [9.040149, 0.872553, 10.648844], [2.603774, 2.020668, 10.680694], [10.843734, 3.20376, 10.690686], [4.369341, 4.412011, 10.714135], [8.765116, 2.92679, 8.679302], [2.382609, 4.068821, 8.595317], [4.676767, 2.388749, 8.594641], [4.076723, 6.351986, 8.527223], [9.291895, -1.159088, 8.571416], [10.749694, 3.25706, 6.576158], [4.400895, 4.383868, 6.21784], [6.756241, 2.585763, 6.59193], [9.095248, 0.930482, 6.594404], [2.593592, 2.020268, 6.585824], [4.726488, -0.638975, 17.213467], [10.522282, 5.23219, 16.832521], [7.622476, -0.527819, 17.212075], [1.842356, -0.564228, 17.212415], [7.563412, 5.23702, 17.214825], [6.132494, 0.901829, 19.191126], [9.072683, -2.076024, 19.208221], [6.166323, 6.711043, 19.289824], [9.106465, 3.828755, 19.176854], [9.132706, 6.689799, 19.194082], [5.880596, 2.92541, 0.014698], [7.645195, 5.25571, 21.277026], [4.719113, -0.568348, 21.271712], [8.789103, 5.832903, 0.015381], [5.866738, 0.011715, 0.012265], [7.37648, 4.370293, 2.099692], [4.374893, -1.423417, 2.100859], [4.399509, 1.428889, 2.10312], [7.330786, -1.441134, 2.006665], [4.434731, 7.344784, 2.086221], [8.778145, 5.911689, 4.090361], [5.933183, 0.032582, 4.096183], [11.643925, 5.838319, 4.079813], [5.881915, 5.793758, 4.085557], [2.946003, 0.020555, 4.4559], [8.488331, 4.914297, 14.696014], [4.999157, 0.335608, 14.708518], [7.244928, -1.514556, 14.730498], [9.578172, -3.238347, 14.706218], [6.149812, 6.712395, 15.124158], [10.517495, 5.234057, 12.633509], [7.044722, 0.578387, 12.742236], [6.320449, 4.852951, 12.777628], [2.830899, -0.219686, 12.772494], [5.252876, -1.726296, 12.710656], [6.686989, 2.641741, 10.659575], [6.102053, 6.69587, 10.63496], [8.431425, 4.962388, 10.669137], [4.953754, 0.278145, 10.651985], [7.304885, -1.453723, 10.651551], [2.915536, 0.008852, 8.664764], [5.314338, -1.757559, 8.564964], [10.521802, 5.280095, 8.58895], [6.994402, 0.545843, 8.572121], [6.380956, 4.678538, 8.572828], [4.925377, 0.352917, 6.585849], [7.315337, -1.447842, 6.217368], [3.845528, 8.428406, 6.585204], [6.192933, 6.766867, 6.584921], [8.42428, 4.921949, 6.581045]]}}], "run_times": ["r²SCAN equation of state in the DFT code (1 atoms): 14 s on 16 vCPUs (Intel Xeon).", "vibrations with the learned potential PET-OMat (108 atoms): 68 s on 16 vCPUs (Intel Xeon).", "search for sites, and vibrations, with the learned potential PET-OMat, 4 runs (96 to 108 atoms): 113 to 274 s each on 16 vCPUs (AMD EPYC).", "r²SCAN relaxation, 7 runs (96 to 108 atoms): 119 to 662 s each on 16 vCPUs (AMD EPYC, Intel Xeon).", "search for the boundary's structure with the learned potential PET-OMat, 3 runs (96 to 100 atoms): 54 to 71 s each on 16 vCPUs (AMD EPYC, Intel Xeon).", "r²SCAN relaxation, 8 runs (96 to 101 atoms): 168 to 686 s each on 60 vCPUs (AMD EPYC, Intel Xeon)."]}